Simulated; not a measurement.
{"material": "Nb in Cu at 500 K", "family": "solutes at the grain boundaries of a chip's metals", "design": {"metal": "Cu", "solute": "Nb", "kelvin": 500}, "subject": "A solute's segregation to high-angle grain boundaries of a metal", "method": "The DFT code: r²SCAN with PAW at 420 eV and Gaussian smearing of 0.2 eV, extrapolated to none, with spin where the host is Ni, and a starting spin on solutes that may keep one. One solute lies in a cube of 108 atoms, or at one of three high-angle boundaries in a periodic bicrystal of 88 to 100. The learned potential PET-OMat (or PET-MAD, for O and F in Ni) picks up to four sites at each, and DFT relaxes them. The boundaries' widths, the harmonic vibrations and the thermal expansion come from such a potential. White and Coghlan's isotherm combines the sites. Each energy is corrected, from DFT's stress, for the strain that the cell would release if the grain could swell or the boundary widen. The boundary's stiffness is the potential's.", "check_against_measurements": {"summary": "Fourteen pairs, eleven in Cu or Ni and one each in Al, Pt and Nb, were compared with tracer diffusion, Auger spectra, microanalysis and boundary energies (among them Divinski and co-workers' on Ag, Bi, Ge and Ni in Cu), whose methods can differ by 0.3 eV, and by 0.9 for Fe in Cu. The change between two solutes, which was tested only in Cu and Ni, was 0.28 eV off, against 0.46 for predicting no change (in Cu alone, 0.27 against 0.34), with 17 of 18 large changes in the right direction, and our values were on average 0.2 eV too strong, and up to 0.5, or 0.7 for Co in Nb, a metal that isn't offered because one of our boundaries in it is unsound. The measured values were about 0.6 of ours, so the error grows with the strength, and none stronger than −1.1 eV was checked outside Fe. In Fe, which isn't offered, ten pairs did worse than predicting no change (0.55 against 0.35). Six more pairs, whose measurements are probably only bounds, came out 0.2 to 0.7 eV stronger than those, and nothing checks a solute in Ag, the deepest site or the added volume. The clean boundaries' energies, which the reports print, failed a check against hot metals (0.92 J/m² in Cu, against 0.63).", "properties": {"free energy of segregation to the boundaries": {"bar": "missed, with an error in a change of 0.28 eV on the fourteen pairs that we picked after seeing the measurements and before calculating, which is just at the bar and beats the 0.46 of predicting no change, and of 0.47 eV, with 12 of 18 large changes in the right direction, under the rules as first written, where predicting no change gives 0.39", "least_change_taken_as_resolved": "0.55 eV"}}, "failed": {"a clean boundary's energy": "an error in a change of 0.60 in the logarithm, against a bar of 0.30 and 0.50 for predicting no change"}}, "limits": "Three ordered boundaries stand for a polycrystal's. The sites fill independently, so solutes neither attract nor repel one another, beyond their own images 7 to 10 Å away. Whether the solute would dissolve or precipitate isn't tested. A site is set aside if the boundary rebuilds around it and stays so without the solute. In the small cell one grain can slide about 1 Å towards a solute. Such sites are kept, and their number is rough. A solute with no preference comes out near −0.05 eV, since the sites that are counted can make several monolayers. A solute with spin starts from one state in each cell, and no lower one is sought. In test cells of non-magnetic metals, of which only Cu's had a grain boundary, other starts lowered none by more than 0.13 eV, except Co in Au (0.7 eV).", "values": [{"property": "volume that one dissolved atom adds", "value": 8.153, "unit": "Å³"}, {"property": "free energy of segregation to the boundaries", "value": -0.722, "unit": "eV"}, {"property": "segregation energy at the deepest site that was calculated", "value": -0.826, "unit": "eV"}], "free_energy_of_segregation_eV_by_kelvin": {"400": -0.74, "500": -0.722, "600": -0.705, "700": -0.689, "800": -0.675, "900": -0.662}, "report": "Cu is fcc here, with a = 3.577 Å and a bulk modulus of 163 GPa.\nIn the grain, Nb (in place of one Cu, 12 neighbours at 2.59 Å and the next at 3.57) changes the volume by +8.15 Å³, or +71% of one Cu atom's. The learned potential PET-OMat relaxed that cell, and r²SCAN's forces on it were too small to ask for a further step.\nThe energy to move one Nb from the grain to each site, without vibrations, so that a negative one attracts it. The learned potential PET-OMat picked and first relaxed these sites, and r²SCAN in the DFT code relaxed them further wherever its forces asked for that. A site's number names a place in that clean boundary, and is the same for every solute in this metal. Its count can take in other sites that are nearly alike.\n  Σ5(210) tilt, clean 1.04 J/m² at 0 K:\n    -0.83 eV, counted as 14.0 sites/nm² (in place of one Cu, 0.5 Å from site 2, 15 neighbours at 2.55–3.04 Å and the next at 3.59), with an unstable mode in the potential\n    -0.80 eV, counted as 7.0 sites/nm² (in place of one Cu, 0.0 Å from site 3, 12 neighbours at 2.65–2.74 Å and the next at 3.47)\n    -0.35 eV, counted as 14.0 sites/nm² (in place of one Cu, 0.1 Å from site 4, 12 neighbours at 2.55–2.67 Å and the next at 3.32)\n  Σ9(221) tilt, clean 0.86 J/m² at 0 K:\n    -0.40 eV, counted as 5.2 sites/nm² (in place of one Cu, 0.4 Å from site 4, with like sites only 2.53 Å apart, 11 neighbours at 2.45–2.84 Å and the next at 3.11)\n    -0.39 eV, counted as 5.2 sites/nm² (in place of one Cu, 0.4 Å from site 3, with like sites only 2.53 Å apart, 11 neighbours at 2.44–2.81 Å and the next at 3.11)\n    -0.19 eV, counted as 10.4 sites/nm² (in place of one Cu, 0.2 Å from site 6, with like sites only 2.53 Å apart, 13 neighbours at 2.55–3.13 Å and the next at 3.69)\n    Sites set aside, since the metal stayed rebuilt in the potential once the solute was gone: 1.\n  Σ5(100) twist, clean 0.87 J/m² at 0 K:\n    -0.60 eV, counted as 6.3 sites/nm² (in place of one Cu, 0.0 Å from site 2, 12 neighbours at 2.65–2.70 Å and the next at 3.48)\n    -0.26 eV, counted as 25.0 sites/nm² (in place of one Cu, 0.1 Å from site 3, with like sites only 2.49 Å apart, 12 neighbours at 2.56–2.67 Å and the next at 3.47)\n    -0.15 eV, counted as 6.3 sites/nm² (in place of one Cu, 0.0 Å from site 4, 12 neighbours at 2.60–2.63 Å and the next at 3.52)\nTo the three boundaries together, at 500 K and a quarter of a monolayer, the free energy of segregation is -0.72 eV. It would be -0.74 without the vibrations and thermal expansion, which are the learned potential's, on the structures that it relaxed.", "cells": [{"cell": "clean grain", "dft_version": "0.2.0", "k_mesh": [6, 6, 6], "energy_eV": -716173.368090774, "stress_GPa": [[-0.0239, 0.0, -0.0], [0.0, -0.0239, -0.0], [-0.0, -0.0, -0.0239]], "total_site_moment_bohr_magnetons": 0.0, "start_made_by": "the ideal lattice", "start_angstrom": {"symbols": ["Cu", "Cu", "Cu", "Cu", "Cu", "Cu", "Cu", "Cu", "Cu", "Cu", "Cu", "Cu", "Cu", "Cu", "Cu", "Cu", "Cu", "Cu", "Cu", "Cu", "Cu", "Cu", "Cu", "Cu", "Cu", "Cu", "Cu", "Cu", "Cu", "Cu", "Cu", "Cu", "Cu", "Cu", "Cu", "Cu", "Cu", "Cu", "Cu", "Cu", "Cu", "Cu", "Cu", "Cu", "Cu", "Cu", "Cu", "Cu", "Cu", "Cu", "Cu", "Cu", "Cu", "Cu", "Cu", "Cu", "Cu", "Cu", "Cu", "Cu", "Cu", "Cu", "Cu", "Cu", "Cu", "Cu", "Cu", "Cu", "Cu", "Cu", "Cu", "Cu", "Cu", "Cu", "Cu", "Cu", "Cu", "Cu", "Cu", "Cu", "Cu", "Cu", "Cu", "Cu", "Cu", "Cu", "Cu", "Cu", "Cu", "Cu", "Cu", "Cu", "Cu", "Cu", "Cu", "Cu", "Cu", "Cu", "Cu", "Cu", "Cu", "Cu", "Cu", "Cu", "Cu", "Cu", "Cu", "Cu"], "cell": [[10.7304, 0.0, 0.0], [0.0, 10.7304, 0.0], [0.0, 0.0, 10.7304]], "positions": [[0.0, 0.0, 0.0], [0.0, 1.7884, 1.7884], [1.7884, 0.0, 1.7884], [1.7884, 1.7884, 0.0], [0.0, 0.0, 3.5768], [0.0, 1.7884, 5.3652], [1.7884, 0.0, 5.3652], [1.7884, 1.7884, 3.5768], [0.0, 0.0, 7.1536], [0.0, 1.7884, 8.942], [1.7884, 0.0, 8.942], [1.7884, 1.7884, 7.1536], [0.0, 3.5768, 0.0], [0.0, 5.3652, 1.7884], [1.7884, 3.5768, 1.7884], [1.7884, 5.3652, 0.0], [0.0, 3.5768, 3.5768], [0.0, 5.3652, 5.3652], [1.7884, 3.5768, 5.3652], [1.7884, 5.3652, 3.5768], [0.0, 3.5768, 7.1536], [0.0, 5.3652, 8.942], [1.7884, 3.5768, 8.942], [1.7884, 5.3652, 7.1536], [0.0, 7.1536, 0.0], [0.0, 8.942, 1.7884], [1.7884, 7.1536, 1.7884], [1.7884, 8.942, 0.0], [0.0, 7.1536, 3.5768], [0.0, 8.942, 5.3652], [1.7884, 7.1536, 5.3652], [1.7884, 8.942, 3.5768], [0.0, 7.1536, 7.1536], [0.0, 8.942, 8.942], [1.7884, 7.1536, 8.942], [1.7884, 8.942, 7.1536], [3.5768, 0.0, 0.0], [3.5768, 1.7884, 1.7884], [5.3652, 0.0, 1.7884], [5.3652, 1.7884, 0.0], [3.5768, 0.0, 3.5768], [3.5768, 1.7884, 5.3652], [5.3652, 0.0, 5.3652], [5.3652, 1.7884, 3.5768], [3.5768, 0.0, 7.1536], [3.5768, 1.7884, 8.942], [5.3652, 0.0, 8.942], [5.3652, 1.7884, 7.1536], [3.5768, 3.5768, 0.0], [3.5768, 5.3652, 1.7884], [5.3652, 3.5768, 1.7884], [5.3652, 5.3652, 0.0], [3.5768, 3.5768, 3.5768], [3.5768, 5.3652, 5.3652], [5.3652, 3.5768, 5.3652], [5.3652, 5.3652, 3.5768], [3.5768, 3.5768, 7.1536], [3.5768, 5.3652, 8.942], [5.3652, 3.5768, 8.942], [5.3652, 5.3652, 7.1536], [3.5768, 7.1536, 0.0], [3.5768, 8.942, 1.7884], [5.3652, 7.1536, 1.7884], [5.3652, 8.942, 0.0], [3.5768, 7.1536, 3.5768], [3.5768, 8.942, 5.3652], [5.3652, 7.1536, 5.3652], [5.3652, 8.942, 3.5768], [3.5768, 7.1536, 7.1536], [3.5768, 8.942, 8.942], [5.3652, 7.1536, 8.942], [5.3652, 8.942, 7.1536], [7.1536, 0.0, 0.0], [7.1536, 1.7884, 1.7884], [8.942, 0.0, 1.7884], [8.942, 1.7884, 0.0], [7.1536, 0.0, 3.5768], [7.1536, 1.7884, 5.3652], [8.942, 0.0, 5.3652], [8.942, 1.7884, 3.5768], [7.1536, 0.0, 7.1536], [7.1536, 1.7884, 8.942], [8.942, 0.0, 8.942], [8.942, 1.7884, 7.1536], [7.1536, 3.5768, 0.0], [7.1536, 5.3652, 1.7884], [8.942, 3.5768, 1.7884], [8.942, 5.3652, 0.0], [7.1536, 3.5768, 3.5768], [7.1536, 5.3652, 5.3652], [8.942, 3.5768, 5.3652], [8.942, 5.3652, 3.5768], [7.1536, 3.5768, 7.1536], [7.1536, 5.3652, 8.942], [8.942, 3.5768, 8.942], [8.942, 5.3652, 7.1536], [7.1536, 7.1536, 0.0], [7.1536, 8.942, 1.7884], [8.942, 7.1536, 1.7884], [8.942, 8.942, 0.0], [7.1536, 7.1536, 3.5768], [7.1536, 8.942, 5.3652], [8.942, 7.1536, 5.3652], [8.942, 8.942, 3.5768], [7.1536, 7.1536, 7.1536], [7.1536, 8.942, 8.942], [8.942, 7.1536, 8.942], [8.942, 8.942, 7.1536]]}, "relaxed_by_dft_angstrom": {"symbols": ["Cu", "Cu", "Cu", "Cu", "Cu", "Cu", "Cu", "Cu", "Cu", "Cu", "Cu", "Cu", "Cu", "Cu", "Cu", "Cu", "Cu", "Cu", "Cu", "Cu", "Cu", "Cu", "Cu", "Cu", "Cu", "Cu", "Cu", "Cu", "Cu", "Cu", "Cu", "Cu", "Cu", "Cu", "Cu", "Cu", "Cu", "Cu", "Cu", "Cu", "Cu", "Cu", "Cu", "Cu", "Cu", "Cu", "Cu", "Cu", "Cu", "Cu", "Cu", "Cu", "Cu", "Cu", "Cu", "Cu", "Cu", "Cu", "Cu", "Cu", "Cu", "Cu", "Cu", "Cu", "Cu", "Cu", "Cu", "Cu", "Cu", "Cu", "Cu", "Cu", "Cu", "Cu", "Cu", "Cu", "Cu", "Cu", "Cu", "Cu", "Cu", "Cu", "Cu", "Cu", "Cu", "Cu", "Cu", "Cu", "Cu", "Cu", "Cu", "Cu", "Cu", "Cu", "Cu", "Cu", "Cu", "Cu", "Cu", "Cu", "Cu", "Cu", "Cu", "Cu", "Cu", "Cu", "Cu", "Cu"], "cell": [[10.7304, 0.0, 0.0], [0.0, 10.7304, 0.0], [0.0, 0.0, 10.7304]], "positions": [[-0.0, -0.0, -0.0], [-0.0, 1.7884, 1.7884], [1.7884, -0.0, 1.7884], [1.7884, 1.7884, -0.0], [-0.0, -0.0, 3.5768], [-0.0, 1.7884, 5.3652], [1.7884, -0.0, 5.3652], [1.7884, 1.7884, 3.5768], [-0.0, -0.0, 7.1536], [-0.0, 1.7884, 8.942], [1.7884, -0.0, 8.942], [1.7884, 1.7884, 7.1536], [-0.0, 3.5768, -0.0], [-0.0, 5.3652, 1.7884], [1.7884, 3.5768, 1.7884], [1.7884, 5.3652, -0.0], [-0.0, 3.5768, 3.5768], [-0.0, 5.3652, 5.3652], [1.7884, 3.5768, 5.3652], [1.7884, 5.3652, 3.5768], [-0.0, 3.5768, 7.1536], [-0.0, 5.3652, 8.942], [1.7884, 3.5768, 8.942], [1.7884, 5.3652, 7.1536], [-0.0, 7.1536, -0.0], [-0.0, 8.942, 1.7884], [1.7884, 7.1536, 1.7884], [1.7884, 8.942, -0.0], [-0.0, 7.1536, 3.5768], [-0.0, 8.942, 5.3652], [1.7884, 7.1536, 5.3652], [1.7884, 8.942, 3.5768], [-0.0, 7.1536, 7.1536], [-0.0, 8.942, 8.942], [1.7884, 7.1536, 8.942], [1.7884, 8.942, 7.1536], [3.5768, -0.0, -0.0], [3.5768, 1.7884, 1.7884], [5.3652, -0.0, 1.7884], [5.3652, 1.7884, -0.0], [3.5768, -0.0, 3.5768], [3.5768, 1.7884, 5.3652], [5.3652, -0.0, 5.3652], [5.3652, 1.7884, 3.5768], [3.5768, -0.0, 7.1536], [3.5768, 1.7884, 8.942], [5.3652, -0.0, 8.942], [5.3652, 1.7884, 7.1536], [3.5768, 3.5768, -0.0], [3.5768, 5.3652, 1.7884], [5.3652, 3.5768, 1.7884], [5.3652, 5.3652, -0.0], [3.5768, 3.5768, 3.5768], [3.5768, 5.3652, 5.3652], [5.3652, 3.5768, 5.3652], [5.3652, 5.3652, 3.5768], [3.5768, 3.5768, 7.1536], [3.5768, 5.3652, 8.942], [5.3652, 3.5768, 8.942], [5.3652, 5.3652, 7.1536], [3.5768, 7.1536, -0.0], [3.5768, 8.942, 1.7884], [5.3652, 7.1536, 1.7884], [5.3652, 8.942, -0.0], [3.5768, 7.1536, 3.5768], [3.5768, 8.942, 5.3652], [5.3652, 7.1536, 5.3652], [5.3652, 8.942, 3.5768], [3.5768, 7.1536, 7.1536], [3.5768, 8.942, 8.942], [5.3652, 7.1536, 8.942], [5.3652, 8.942, 7.1536], [7.1536, -0.0, -0.0], [7.1536, 1.7884, 1.7884], [8.942, -0.0, 1.7884], [8.942, 1.7884, -0.0], [7.1536, -0.0, 3.5768], [7.1536, 1.7884, 5.3652], [8.942, -0.0, 5.3652], [8.942, 1.7884, 3.5768], [7.1536, -0.0, 7.1536], [7.1536, 1.7884, 8.942], [8.942, -0.0, 8.942], [8.942, 1.7884, 7.1536], [7.1536, 3.5768, -0.0], [7.1536, 5.3652, 1.7884], [8.942, 3.5768, 1.7884], [8.942, 5.3652, -0.0], [7.1536, 3.5768, 3.5768], [7.1536, 5.3652, 5.3652], [8.942, 3.5768, 5.3652], [8.942, 5.3652, 3.5768], [7.1536, 3.5768, 7.1536], [7.1536, 5.3652, 8.942], [8.942, 3.5768, 8.942], [8.942, 5.3652, 7.1536], [7.1536, 7.1536, -0.0], [7.1536, 8.942, 1.7884], [8.942, 7.1536, 1.7884], [8.942, 8.942, -0.0], [7.1536, 7.1536, 3.5768], [7.1536, 8.942, 5.3652], [8.942, 7.1536, 5.3652], [8.942, 8.942, 3.5768], [7.1536, 7.1536, 7.1536], [7.1536, 8.942, 8.942], [8.942, 7.1536, 8.942], [8.942, 8.942, 7.1536]]}}, {"cell": "grain with one Nb", "site": "in place of one Cu, 12 neighbours at 2.59 Å and the next at 3.57", "energy_from_the_grain_eV": 0.0, "dft_version": "0.2.0", "k_mesh": [6, 6, 6], "energy_eV": -714104.5458550968, "stress_GPa": [[-1.1009, -0.0, -0.0], [-0.0, -1.1009, -0.0], [-0.0, -0.0, -1.1009]], "total_site_moment_bohr_magnetons": 0.0, "start_made_by": "relaxation in the learned potential PET-OMat", "start_angstrom": {"symbols": ["Nb", "Cu", "Cu", "Cu", "Cu", "Cu", "Cu", "Cu", "Cu", "Cu", "Cu", "Cu", "Cu", "Cu", "Cu", "Cu", "Cu", "Cu", "Cu", "Cu", "Cu", "Cu", "Cu", "Cu", "Cu", "Cu", "Cu", "Cu", "Cu", "Cu", "Cu", "Cu", "Cu", "Cu", "Cu", "Cu", "Cu", "Cu", "Cu", "Cu", "Cu", "Cu", "Cu", "Cu", "Cu", "Cu", "Cu", "Cu", "Cu", "Cu", "Cu", "Cu", "Cu", "Cu", "Cu", "Cu", "Cu", "Cu", "Cu", "Cu", "Cu", "Cu", "Cu", "Cu", "Cu", "Cu", "Cu", "Cu", "Cu", "Cu", "Cu", "Cu", "Cu", "Cu", "Cu", "Cu", "Cu", "Cu", "Cu", "Cu", "Cu", "Cu", "Cu", "Cu", "Cu", "Cu", "Cu", "Cu", "Cu", "Cu", "Cu", "Cu", "Cu", "Cu", "Cu", "Cu", "Cu", "Cu", "Cu", "Cu", "Cu", "Cu", "Cu", "Cu", "Cu", "Cu", "Cu", "Cu"], "cell": [[10.7304, 0.0, 0.0], [0.0, 10.7304, 0.0], [0.0, 0.0, 10.7304]], "positions": [[0.001142, 0.002503, 0.005775], [0.001142, 1.836914, 1.840186], [1.835553, 0.002503, 1.840186], [1.835553, 1.836914, 0.005775], [0.001142, 0.002503, 3.574623], [0.001142, 1.789821, 5.370975], [1.78846, 0.002503, 5.370975], [1.79883, 1.800191, 3.596172], [0.001142, 0.002503, 7.167327], [0.001142, 1.836914, 8.901764], [1.835553, 0.002503, 8.901764], [1.79883, 1.800191, 7.145778], [0.001142, 3.571351, 0.005775], [0.001142, 5.367703, 1.793093], [1.79883, 3.5929, 1.803463], [1.78846, 5.367703, 0.005775], [0.001142, 3.599722, 3.602994], [0.001142, 5.367703, 5.370975], [1.794366, 3.584151, 5.370975], [1.794366, 5.367703, 3.587423], [0.001142, 3.599722, 7.138956], [0.001142, 5.367703, 8.948857], [1.79883, 3.5929, 8.938487], [1.794366, 5.367703, 7.154528], [0.001142, 7.164055, 0.005775], [0.001142, 8.898492, 1.840186], [1.79883, 7.142506, 1.803463], [1.835553, 8.898492, 0.005775], [0.001142, 7.135684, 3.602994], [0.001142, 8.945585, 5.370975], [1.794366, 7.151256, 5.370975], [1.79883, 8.935215, 3.596172], [0.001142, 7.135684, 7.138956], [0.001142, 8.898492, 8.901764], [1.79883, 7.142506, 8.938487], [1.79883, 8.935215, 7.145778], [3.56999, 0.002503, 0.005775], [3.591539, 1.800191, 1.803463], [5.366342, 0.002503, 1.793093], [5.366342, 1.789821, 0.005775], [3.59836, 0.002503, 3.602994], [3.582789, 1.795728, 5.370975], [5.366342, 0.002503, 5.370975], [5.366342, 1.795728, 3.587423], [3.59836, 0.002503, 7.138956], [3.591539, 1.800191, 8.938487], [5.366342, 0.002503, 8.948857], [5.366342, 1.795728, 7.154528], [3.59836, 3.599722, 0.005775], [3.582789, 5.367703, 1.799], [5.366342, 3.584151, 1.799], [5.366342, 5.367703, 0.005775], [3.583069, 3.58443, 3.587702], [3.581764, 5.367703, 5.370975], [5.366342, 3.583125, 5.370975], [5.366342, 5.367703, 3.586397], [3.583069, 3.58443, 7.154248], [3.582789, 5.367703, 8.94295], [5.366342, 3.584151, 8.94295], [5.366342, 5.367703, 7.155553], [3.59836, 7.135684, 0.005775], [3.591539, 8.935215, 1.803463], [5.366342, 7.151256, 1.799], [5.366342, 8.945585, 0.005775], [3.583069, 7.150976, 3.587702], [3.582789, 8.939678, 5.370975], [5.366342, 7.152281, 5.370975], [5.366342, 8.939678, 3.587423], [3.583069, 7.150976, 7.154248], [3.591539, 8.935215, 8.938487], [5.366342, 7.151256, 8.94295], [5.366342, 8.939678, 7.154528], [7.162694, 0.002503, 0.005775], [7.141144, 1.800191, 1.803463], [8.897131, 0.002503, 1.840186], [8.897131, 1.836914, 0.005775], [7.134323, 0.002503, 3.602994], [7.149894, 1.795728, 5.370975], [8.944224, 0.002503, 5.370975], [8.933854, 1.800191, 3.596172], [7.134323, 0.002503, 7.138956], [7.141144, 1.800191, 8.938487], [8.897131, 0.002503, 8.901764], [8.933854, 1.800191, 7.145778], [7.134323, 3.599722, 0.005775], [7.149894, 5.367703, 1.799], [8.933854, 3.5929, 1.803463], [8.944224, 5.367703, 0.005775], [7.149614, 3.58443, 3.587702], [7.15092, 5.367703, 5.370975], [8.938317, 3.584151, 5.370975], [8.938317, 5.367703, 3.587423], [7.149614, 3.58443, 7.154248], [7.149894, 5.367703, 8.94295], [8.933854, 3.5929, 8.938487], [8.938317, 5.367703, 7.154528], [7.134323, 7.135684, 0.005775], [7.141144, 8.935215, 1.803463], [8.933854, 7.142506, 1.803463], [8.897131, 8.898492, 0.005775], [7.149614, 7.150976, 3.587702], [7.149894, 8.939678, 5.370975], [8.938317, 7.151256, 5.370975], [8.933854, 8.935215, 3.596172], [7.149614, 7.150976, 7.154248], [7.141144, 8.935215, 8.938487], [8.933854, 7.142506, 8.938487], [8.933854, 8.935215, 7.145778]]}, "relaxed_by_dft_angstrom": {"symbols": ["Nb", "Cu", "Cu", "Cu", "Cu", "Cu", "Cu", "Cu", "Cu", "Cu", "Cu", "Cu", "Cu", "Cu", "Cu", "Cu", "Cu", "Cu", "Cu", "Cu", "Cu", "Cu", "Cu", "Cu", "Cu", "Cu", "Cu", "Cu", "Cu", "Cu", "Cu", "Cu", "Cu", "Cu", "Cu", "Cu", "Cu", "Cu", "Cu", "Cu", "Cu", "Cu", "Cu", "Cu", "Cu", "Cu", "Cu", "Cu", "Cu", "Cu", "Cu", "Cu", "Cu", "Cu", "Cu", "Cu", "Cu", "Cu", "Cu", "Cu", "Cu", "Cu", "Cu", "Cu", "Cu", "Cu", "Cu", "Cu", "Cu", "Cu", "Cu", "Cu", "Cu", "Cu", "Cu", "Cu", "Cu", "Cu", "Cu", "Cu", "Cu", "Cu", "Cu", "Cu", "Cu", "Cu", "Cu", "Cu", "Cu", "Cu", "Cu", "Cu", "Cu", "Cu", "Cu", "Cu", "Cu", "Cu", "Cu", "Cu", "Cu", "Cu", "Cu", "Cu", "Cu", "Cu", "Cu", "Cu"], "cell": [[10.7304, 0.0, 0.0], [0.0, 10.7304, 0.0], [0.0, 0.0, 10.7304]], "positions": [[0.001142, 0.002503, 0.005775], [0.001142, 1.836914, 1.840186], [1.835553, 0.002503, 1.840186], [1.835553, 1.836914, 0.005775], [0.001142, 0.002503, 3.574623], [0.001142, 1.789821, 5.370975], [1.78846, 0.002503, 5.370975], [1.79883, 1.800191, 3.596172], [0.001142, 0.002503, 7.167327], [0.001142, 1.836914, 8.901764], [1.835553, 0.002503, 8.901764], [1.79883, 1.800191, 7.145778], [0.001142, 3.571351, 0.005775], [0.001142, 5.367703, 1.793093], [1.79883, 3.5929, 1.803463], [1.78846, 5.367703, 0.005775], [0.001142, 3.599722, 3.602994], [0.001142, 5.367703, 5.370975], [1.794367, 3.584151, 5.370975], [1.794367, 5.367703, 3.587423], [0.001142, 3.599722, 7.138956], [0.001142, 5.367703, 8.948857], [1.79883, 3.5929, 8.938487], [1.794367, 5.367703, 7.154528], [0.001142, 7.164055, 0.005775], [0.001142, 8.898492, 1.840186], [1.79883, 7.142506, 1.803463], [1.835553, 8.898492, 0.005775], [0.001142, 7.135684, 3.602994], [0.001142, 8.945585, 5.370975], [1.794367, 7.151256, 5.370975], [1.79883, 8.935215, 3.596172], [0.001142, 7.135684, 7.138956], [0.001142, 8.898492, 8.901764], [1.79883, 7.142506, 8.938487], [1.79883, 8.935215, 7.145778], [3.56999, 0.002503, 0.005775], [3.591539, 1.800191, 1.803463], [5.366342, 0.002503, 1.793093], [5.366342, 1.789821, 0.005775], [3.598361, 0.002503, 3.602994], [3.582789, 1.795728, 5.370975], [5.366342, 0.002503, 5.370975], [5.366342, 1.795728, 3.587423], [3.598361, 0.002503, 7.138956], [3.591539, 1.800191, 8.938487], [5.366342, 0.002503, 8.948857], [5.366342, 1.795728, 7.154528], [3.598361, 3.599722, 0.005775], [3.582789, 5.367703, 1.799], [5.366342, 3.584151, 1.799], [5.366342, 5.367703, 0.005775], [3.583069, 3.58443, 3.587702], [3.581764, 5.367703, 5.370975], [5.366342, 3.583125, 5.370975], [5.366342, 5.367703, 3.586397], [3.583069, 3.58443, 7.154248], [3.582789, 5.367703, 8.94295], [5.366342, 3.584151, 8.94295], [5.366342, 5.367703, 7.155553], [3.598361, 7.135684, 0.005775], [3.591539, 8.935215, 1.803463], [5.366342, 7.151256, 1.799], [5.366342, 8.945585, 0.005775], [3.583069, 7.150976, 3.587702], [3.582789, 8.939678, 5.370975], [5.366342, 7.152281, 5.370975], [5.366342, 8.939678, 3.587423], [3.583069, 7.150976, 7.154248], [3.591539, 8.935215, 8.938487], [5.366342, 7.151256, 8.94295], [5.366342, 8.939678, 7.154528], [7.162694, 0.002503, 0.005775], [7.141145, 1.800191, 1.803463], [8.897131, 0.002503, 1.840186], [8.897131, 1.836914, 0.005775], [7.134323, 0.002503, 3.602994], [7.149894, 1.795728, 5.370975], [8.944224, 0.002503, 5.370975], [8.933854, 1.800191, 3.596172], [7.134323, 0.002503, 7.138956], [7.141145, 1.800191, 8.938487], [8.897131, 0.002503, 8.901764], [8.933854, 1.800191, 7.145778], [7.134323, 3.599722, 0.005775], [7.149894, 5.367703, 1.799], [8.933854, 3.5929, 1.803463], [8.944224, 5.367703, 0.005775], [7.149615, 3.58443, 3.587702], [7.15092, 5.367703, 5.370975], [8.938317, 3.584151, 5.370975], [8.938317, 5.367703, 3.587423], [7.149615, 3.58443, 7.154248], [7.149894, 5.367703, 8.94295], [8.933854, 3.5929, 8.938487], [8.938317, 5.367703, 7.154528], [7.134323, 7.135684, 0.005775], [7.141145, 8.935215, 1.803463], [8.933854, 7.142506, 1.803463], [8.897131, 8.898492, 0.005775], [7.149615, 7.150976, 3.587702], [7.149894, 8.939678, 5.370975], [8.938317, 7.151256, 5.370975], [8.933854, 8.935215, 3.596172], [7.149615, 7.150976, 7.154248], [7.141145, 8.935215, 8.938487], [8.933854, 7.142506, 8.938487], [8.933854, 8.935215, 7.145778]]}}, {"cell": "clean Σ5(210) tilt boundary", "dft_version": "0.2.0", "k_mesh": [5, 4, 2], "energy_eV": -583541.2245810655, "stress_GPa": [[1.6863, 0.0022, -0.0422], [0.0022, 2.2322, -0.0148], [-0.0422, -0.0148, 0.4077]], "total_site_moment_bohr_magnetons": 0.0, "start_made_by": "relaxation in the learned potential PET-OMat", "start_angstrom": {"symbols": ["Cu", "Cu", "Cu", "Cu", "Cu", "Cu", "Cu", "Cu", "Cu", "Cu", "Cu", "Cu", "Cu", "Cu", "Cu", "Cu", "Cu", "Cu", "Cu", "Cu", "Cu", "Cu", "Cu", "Cu", "Cu", "Cu", "Cu", "Cu", "Cu", "Cu", "Cu", "Cu", "Cu", "Cu", "Cu", "Cu", "Cu", "Cu", "Cu", "Cu", "Cu", "Cu", "Cu", "Cu", "Cu", "Cu", "Cu", "Cu", "Cu", "Cu", "Cu", "Cu", "Cu", "Cu", "Cu", "Cu", "Cu", "Cu", "Cu", "Cu", "Cu", "Cu", "Cu", "Cu", "Cu", "Cu", "Cu", "Cu", "Cu", "Cu", "Cu", "Cu", "Cu", "Cu", "Cu", "Cu", "Cu", "Cu", "Cu", "Cu", "Cu", "Cu", "Cu", "Cu", "Cu", "Cu", "Cu", "Cu"], "cell": [[7.1536, 0.0, 0.0], [0.0, 7.997968, -0.0], [1.758593, 0.866447, 18.300013]], "positions": [[3.562939, 0.94351, 14.136372], [5.345896, 2.512504, 15.267033], [3.558247, 4.099285, 15.811182], [3.557075, 1.659672, 16.693875], [5.344671, 3.305756, 17.542357], [7.162472, 0.019972, 0.011272], [1.796867, 1.599619, 0.7802], [3.584463, 3.245703, 1.628682], [3.583291, 0.806091, 2.511375], [1.795642, 2.392871, 3.055524], [1.790199, 7.960849, 4.186185], [5.35631, 2.478692, 12.999108], [3.5673, 4.066663, 12.468196], [3.568505, 1.630725, 11.571535], [5.35801, 3.269943, 10.727348], [1.781552, 0.850951, 9.980081], [3.570769, 2.452688, 9.161279], [5.359986, 4.054424, 8.342476], [1.783528, 1.635432, 7.595209], [3.573033, 3.27465, 6.751022], [3.574239, 0.838712, 5.854361], [1.785228, 2.426683, 5.32345], [5.351339, 4.942494, 14.136372], [7.134296, 6.511488, 15.267033], [5.346647, 8.098268, 15.811182], [5.345475, 5.658656, 16.693875], [7.133071, 7.30474, 17.542357], [1.797272, 4.018956, 0.011272], [3.585267, 5.598603, 0.7802], [5.372863, 7.244687, 1.628682], [5.371691, 4.805074, 2.511375], [3.584042, 6.391855, 3.055524], [3.578599, 3.961865, 4.186185], [7.14471, 6.477676, 12.999108], [5.3557, 8.065647, 12.468196], [5.356905, 5.629709, 11.571535], [7.14641, 7.268927, 10.727348], [3.569952, 4.849935, 9.980081], [5.359169, 6.451671, 9.161279], [7.148386, 8.053408, 8.342476], [3.571928, 5.634416, 7.595209], [5.361433, 7.273634, 6.751022], [5.362639, 4.837696, 5.854361], [3.573628, 6.425667, 5.32345], [7.139739, 0.94351, 14.136372], [1.769096, 2.512504, 15.267033], [7.135047, 4.099285, 15.811182], [7.133875, 1.659672, 16.693875], [1.767871, 3.305756, 17.542357], [3.585672, 0.019972, 0.011272], [5.373667, 1.599619, 0.7802], [7.161263, 3.245703, 1.628682], [7.160091, 0.806091, 2.511375], [5.372442, 2.392871, 3.055524], [5.366999, 7.960849, 4.186185], [1.77951, 2.478692, 12.999108], [7.1441, 4.066663, 12.468196], [7.145305, 1.630725, 11.571535], [1.78121, 3.269943, 10.727348], [5.358352, 0.850951, 9.980081], [7.147569, 2.452688, 9.161279], [1.783186, 4.054424, 8.342476], [5.360328, 1.635432, 7.595209], [7.149833, 3.27465, 6.751022], [7.151039, 0.838712, 5.854361], [5.362028, 2.426683, 5.32345], [1.774539, 4.942494, 14.136372], [3.557496, 6.511488, 15.267033], [1.769847, 8.098268, 15.811182], [1.768675, 5.658656, 16.693875], [3.556271, 7.30474, 17.542357], [5.374072, 4.018956, 0.011272], [7.162067, 5.598603, 0.7802], [1.796063, 7.244687, 1.628682], [1.794891, 4.805074, 2.511375], [7.160842, 6.391855, 3.055524], [7.155399, 3.961865, 4.186185], [3.56791, 6.477676, 12.999108], [1.7789, 8.065647, 12.468196], [1.780105, 5.629709, 11.571535], [3.56961, 7.268927, 10.727348], [7.146752, 4.849935, 9.980081], [1.782369, 6.451671, 9.161279], [3.571586, 8.053408, 8.342476], [7.148728, 5.634416, 7.595209], [1.784633, 7.273634, 6.751022], [1.785839, 4.837696, 5.854361], [7.150428, 6.425667, 5.32345]]}, "relaxed_by_dft_angstrom": {"symbols": ["Cu", "Cu", "Cu", "Cu", "Cu", "Cu", "Cu", "Cu", "Cu", "Cu", "Cu", "Cu", "Cu", "Cu", "Cu", "Cu", "Cu", "Cu", "Cu", "Cu", "Cu", "Cu", "Cu", "Cu", "Cu", "Cu", "Cu", "Cu", "Cu", "Cu", "Cu", "Cu", "Cu", "Cu", "Cu", "Cu", "Cu", "Cu", "Cu", "Cu", "Cu", "Cu", "Cu", "Cu", "Cu", "Cu", "Cu", "Cu", "Cu", "Cu", "Cu", "Cu", "Cu", "Cu", "Cu", "Cu", "Cu", "Cu", "Cu", "Cu", "Cu", "Cu", "Cu", "Cu", "Cu", "Cu", "Cu", "Cu", "Cu", "Cu", "Cu", "Cu", "Cu", "Cu", "Cu", "Cu", "Cu", "Cu", "Cu", "Cu", "Cu", "Cu", "Cu", "Cu", "Cu", "Cu", "Cu", "Cu"], "cell": [[7.1536, 0.0, 0.0], [0.0, 7.997968, 0.0], [1.758593, 0.866447, 18.300013]], "positions": [[3.562939, 0.94351, 14.136372], [5.345896, 2.512504, 15.267033], [3.558247, 4.099284, 15.811182], [3.557075, 1.659672, 16.693875], [5.344671, 3.305756, 17.542357], [7.162473, 0.019972, 0.011272], [1.796867, 1.599619, 0.7802], [3.584463, 3.245703, 1.628682], [3.583291, 0.806091, 2.511375], [1.795642, 2.392871, 3.055524], [1.790199, 7.960849, 4.186185], [5.35631, 2.478692, 12.999108], [3.5673, 4.066663, 12.468196], [3.568505, 1.630725, 11.571535], [5.35801, 3.269943, 10.727348], [1.781552, 0.850951, 9.980081], [3.570769, 2.452687, 9.161279], [5.359986, 4.054424, 8.342476], [1.783528, 1.635432, 7.595209], [3.573033, 3.27465, 6.751022], [3.574239, 0.838712, 5.854361], [1.785228, 2.426683, 5.32345], [5.351339, 4.942494, 14.136372], [7.134296, 6.511488, 15.267033], [5.346647, 8.098268, 15.811182], [5.345475, 5.658656, 16.693875], [7.133071, 7.30474, 17.542357], [1.797273, 4.018956, 0.011272], [3.585267, 5.598603, 0.7802], [5.372863, 7.244687, 1.628682], [5.371691, 4.805075, 2.511375], [3.584042, 6.391855, 3.055524], [3.578599, 3.961865, 4.186185], [7.14471, 6.477676, 12.999108], [5.3557, 8.065647, 12.468196], [5.356905, 5.629709, 11.571535], [7.14641, 7.268927, 10.727348], [3.569952, 4.849935, 9.980081], [5.359169, 6.451672, 9.161279], [7.148386, 8.053408, 8.342476], [3.571928, 5.634416, 7.595209], [5.361433, 7.273634, 6.751022], [5.362639, 4.837696, 5.854361], [3.573628, 6.425667, 5.32345], [7.139739, 0.94351, 14.136372], [1.769096, 2.512504, 15.267033], [7.135047, 4.099284, 15.811182], [7.133875, 1.659672, 16.693875], [1.767871, 3.305756, 17.542357], [3.585673, 0.019972, 0.011272], [5.373667, 1.599619, 0.7802], [7.161263, 3.245703, 1.628682], [7.160091, 0.806091, 2.511375], [5.372442, 2.392871, 3.055524], [5.366999, 7.960849, 4.186185], [1.77951, 2.478692, 12.999108], [7.1441, 4.066663, 12.468196], [7.145305, 1.630725, 11.571535], [1.78121, 3.269943, 10.727348], [5.358352, 0.850951, 9.980081], [7.147569, 2.452687, 9.161279], [1.783186, 4.054424, 8.342476], [5.360328, 1.635432, 7.595209], [7.149833, 3.27465, 6.751022], [7.151039, 0.838712, 5.854361], [5.362028, 2.426683, 5.32345], [1.774539, 4.942494, 14.136372], [3.557496, 6.511488, 15.267033], [1.769847, 8.098268, 15.811182], [1.768675, 5.658656, 16.693875], [3.556271, 7.30474, 17.542357], [5.374073, 4.018956, 0.011272], [7.162067, 5.598603, 0.7802], [1.796063, 7.244687, 1.628682], [1.794891, 4.805075, 2.511375], [7.160842, 6.391855, 3.055524], [7.155399, 3.961865, 4.186185], [3.56791, 6.477676, 12.999108], [1.7789, 8.065647, 12.468196], [1.780105, 5.629709, 11.571535], [3.56961, 7.268927, 10.727348], [7.146752, 4.849935, 9.980081], [1.782369, 6.451672, 9.161279], [3.571586, 8.053408, 8.342476], [7.148728, 5.634416, 7.595209], [1.784633, 7.273634, 6.751022], [1.785839, 4.837696, 5.854361], [7.150428, 6.425667, 5.32345]]}}, {"cell": "Σ5(210) tilt boundary with one Nb", "site": "in place of one Cu, 0.5 Å from site 2, 15 neighbours at 2.55–3.04 Å and the next at 3.59", "energy_from_the_grain_eV": -0.826, "dft_version": "0.2.0", "k_mesh": [5, 4, 2], "energy_eV": -581473.2549529416, "stress_GPa": [[0.7888, -0.0051, -0.0989], [-0.0051, 0.9339, -0.6615], [-0.0989, -0.6615, 0.149]], "total_site_moment_bohr_magnetons": 0.0, "start_made_by": "relaxation in the learned potential PET-OMat", "start_angstrom": {"symbols": ["Cu", "Cu", "Cu", "Cu", "Cu", "Cu", "Cu", "Cu", "Cu", "Cu", "Cu", "Cu", "Cu", "Cu", "Cu", "Cu", "Cu", "Cu", "Cu", "Cu", "Cu", "Cu", "Cu", "Cu", "Cu", "Cu", "Cu", "Cu", "Cu", "Cu", "Cu", "Cu", "Cu", "Cu", "Cu", "Cu", "Cu", "Cu", "Cu", "Cu", "Cu", "Cu", "Cu", "Cu", "Cu", "Cu", "Cu", "Cu", "Cu", "Cu", "Cu", "Cu", "Cu", "Cu", "Cu", "Cu", "Cu", "Cu", "Cu", "Cu", "Cu", "Cu", "Cu", "Cu", "Cu", "Cu", "Cu", "Cu", "Cu", "Cu", "Cu", "Cu", "Cu", "Cu", "Cu", "Cu", "Cu", "Cu", "Cu", "Cu", "Cu", "Cu", "Cu", "Cu", "Cu", "Cu", "Nb", "Cu"], "cell": [[7.1536, 0.0, 0.0], [0.0, 7.997968, 0.0], [1.758593, 0.866447, 18.300013]], "positions": [[3.565525, 0.943789, 14.137887], [5.346481, 2.361405, 15.274876], [3.556564, 3.947269, 15.782991], [3.555983, 1.494307, 16.698471], [5.34072, 3.130906, 17.536353], [7.162066, -0.167681, 0.020444], [1.79456, 1.401458, 0.785053], [3.573381, 3.040207, 1.597168], [3.568028, 0.593073, 2.485623], [1.794297, 2.170749, 3.0721], [1.79237, 7.837659, 4.207], [5.356676, 2.604965, 13.015444], [3.566542, 4.192767, 12.455315], [3.571077, 1.769785, 11.585599], [5.358904, 3.420294, 10.733226], [1.782732, 1.013676, 10.007928], [3.569131, 2.634618, 9.173089], [5.36164, 4.240974, 8.327891], [1.786333, 1.831744, 7.632335], [3.575246, 3.466285, 6.719283], [3.574094, 1.036991, 5.927109], [1.789224, 2.522979, 5.32878], [5.351666, 4.942229, 14.144868], [7.133706, 6.364459, 15.302691], [5.344615, 7.946533, 15.793111], [5.343426, 5.502332, 16.717171], [7.13175, 7.138687, 17.576742], [1.795268, 3.842656, 0.008791], [3.57893, 5.425555, 0.824578], [5.370801, 7.043807, 1.691879], [5.369585, 4.617647, 2.453988], [3.56011, 6.145845, 3.174561], [3.64247, 3.748144, 4.095303], [7.147608, 6.594402, 13.041044], [5.355992, 8.186179, 12.463798], [5.357673, 5.759708, 11.601885], [7.154933, 7.406328, 10.766626], [3.567616, 5.007402, 9.978323], [5.36026, 6.60475, 9.217628], [7.172611, 8.228132, 8.401042], [3.571138, 5.806632, 7.579725], [5.362358, 7.501493, 6.907133], [5.37728, 4.955826, 5.72317], [3.74246, 6.731924, 5.37961], [7.136095, 0.94306, 14.137886], [1.768299, 2.359721, 15.273635], [7.135397, 3.947862, 15.784849], [7.13331, 1.489258, 16.696136], [1.769038, 3.131087, 17.535372], [3.582487, -0.167893, 0.019923], [5.372008, 1.397576, 0.768764], [7.167344, 3.03809, 1.597269], [7.169824, 0.592973, 2.490184], [5.367165, 2.212024, 3.019955], [5.362992, 8.0636, 4.166236], [1.78043, 2.604921, 13.013773], [7.145354, 4.192287, 12.454269], [7.144311, 1.769586, 11.585944], [1.782098, 3.423796, 10.728744], [5.359432, 1.002681, 10.004016], [7.151694, 2.633591, 9.173555], [1.785076, 4.247679, 8.288419], [5.360453, 1.837789, 7.647968], [7.152792, 3.459981, 6.723539], [7.153377, 1.043424, 5.928901], [5.362335, 2.501195, 5.323506], [1.773479, 4.944261, 14.140988], [3.558092, 6.362916, 15.299817], [1.770751, 7.946563, 15.789956], [1.768974, 5.503135, 16.716141], [3.554142, 7.138007, 17.572565], [5.372909, 3.839778, -0.001719], [7.164004, 5.425107, 0.825354], [1.792218, 7.031891, 1.673599], [1.792138, 4.580071, 2.530967], [7.178331, 6.142918, 3.178172], [7.091366, 3.736764, 4.091301], [3.565791, 6.595091, 13.038981], [1.77869, 8.191881, 12.471945], [1.780392, 5.763305, 11.589739], [3.562059, 7.406409, 10.765789], [7.151341, 5.007642, 9.977517], [1.782974, 6.606373, 9.179582], [3.550111, 8.227963, 8.401613], [7.152362, 5.806837, 7.577515], [1.78748, 7.460468, 6.770671], [1.780644, 5.116512, 5.42194], [6.98883, 6.746597, 5.378843]]}, "relaxed_by_dft_angstrom": {"symbols": ["Cu", "Cu", "Cu", "Cu", "Cu", "Cu", "Cu", "Cu", "Cu", "Cu", "Cu", "Cu", "Cu", "Cu", "Cu", "Cu", "Cu", "Cu", "Cu", "Cu", "Cu", "Cu", "Cu", "Cu", "Cu", "Cu", "Cu", "Cu", "Cu", "Cu", "Cu", "Cu", "Cu", "Cu", "Cu", "Cu", "Cu", "Cu", "Cu", "Cu", "Cu", "Cu", "Cu", "Cu", "Cu", "Cu", "Cu", "Cu", "Cu", "Cu", "Cu", "Cu", "Cu", "Cu", "Cu", "Cu", "Cu", "Cu", "Cu", "Cu", "Cu", "Cu", "Cu", "Cu", "Cu", "Cu", "Cu", "Cu", "Cu", "Cu", "Cu", "Cu", "Cu", "Cu", "Cu", "Cu", "Cu", "Cu", "Cu", "Cu", "Cu", "Cu", "Cu", "Cu", "Cu", "Cu", "Nb", "Cu"], "cell": [[7.1536, 0.0, 0.0], [0.0, 7.997968, 0.0], [1.758593, 0.866447, 18.300013]], "positions": [[3.567468, 0.937854, 14.13556], [5.34954, 2.362862, 15.270799], [3.557097, 3.94742, 15.790465], [3.556651, 1.498716, 16.694106], [5.34167, 3.131853, 17.535476], [7.163768, -0.167609, 0.017512], [1.79462, 1.406749, 0.780806], [3.577037, 3.039962, 1.598283], [3.56792, 0.592608, 2.468187], [1.793342, 2.171268, 3.067268], [1.790183, 7.849902, 4.203752], [5.356205, 2.60164, 13.013652], [3.566248, 4.188262, 12.443817], [3.57124, 1.769012, 11.582868], [5.358164, 3.416092, 10.728996], [1.7819, 1.019015, 10.012279], [3.569107, 2.636031, 9.16909], [5.361109, 4.242118, 8.320436], [1.785056, 1.835461, 7.634646], [3.568841, 3.461536, 6.724064], [3.585062, 1.04307, 5.940433], [1.786125, 2.50791, 5.324013], [5.353596, 4.938899, 14.140587], [7.134005, 6.368345, 15.302047], [5.344431, 7.947376, 15.805877], [5.343026, 5.504369, 16.714646], [7.132806, 7.137229, 17.57901], [1.795917, 3.844997, 0.003974], [3.57947, 5.426523, 0.82836], [5.370258, 7.039947, 1.692273], [5.36942, 4.619427, 2.454555], [3.547945, 6.145469, 3.183191], [3.639035, 3.739679, 4.087734], [7.146938, 6.588338, 13.042825], [5.355925, 8.183574, 12.453277], [5.360243, 5.755518, 11.603463], [7.15582, 7.404143, 10.768829], [3.569934, 5.007479, 9.980101], [5.360292, 6.606387, 9.221912], [7.173938, 8.22743, 8.404314], [3.566864, 5.810966, 7.585121], [5.362372, 7.495318, 6.910443], [5.368124, 4.959492, 5.748329], [3.740951, 6.74263, 5.383819], [7.135019, 0.939053, 14.133687], [1.765868, 2.361441, 15.271808], [7.134959, 3.951136, 15.802249], [7.133367, 1.489648, 16.694623], [1.769114, 3.132436, 17.535567], [3.581247, -0.16802, 0.015665], [5.372137, 1.398394, 0.767382], [7.164176, 3.039687, 1.597792], [7.171021, 0.593207, 2.471523], [5.368753, 2.208066, 3.022238], [5.363498, 8.050054, 4.153272], [1.782898, 2.597702, 13.014716], [7.147887, 4.186589, 12.444929], [7.145345, 1.76984, 11.584834], [1.783346, 3.423916, 10.73171], [5.36064, 1.002914, 10.003398], [7.151475, 2.636575, 9.170247], [1.785195, 4.252903, 8.298399], [5.360947, 1.833089, 7.649228], [7.156917, 3.460839, 6.727009], [7.140981, 1.043617, 5.9418], [5.363666, 2.510681, 5.323716], [1.772626, 4.940417, 14.138883], [3.558174, 6.365988, 15.294715], [1.771098, 7.948221, 15.805647], [1.769856, 5.503822, 16.713248], [3.554188, 7.136738, 17.571718], [5.372321, 3.843144, 0.000768], [7.163464, 5.425944, 0.827411], [1.793332, 7.033602, 1.67018], [1.792053, 4.579445, 2.51013], [7.19094, 6.145305, 3.182171], [7.091964, 3.738171, 4.086808], [3.568839, 6.58663, 13.035862], [1.780088, 8.18663, 12.466825], [1.7793, 5.765466, 11.589894], [3.562233, 7.404783, 10.765162], [7.149447, 5.006205, 9.978667], [1.783572, 6.610651, 9.184238], [3.547966, 8.228147, 8.402666], [7.156423, 5.811812, 7.584566], [1.78601, 7.473955, 6.76933], [1.784465, 5.11317, 5.434195], [6.985741, 6.746389, 5.38168]]}}, {"cell": "Σ5(210) tilt boundary with one Nb", "site": "in place of one Cu, 0.0 Å from site 3, 12 neighbours at 2.65–2.74 Å and the next at 3.47", "energy_from_the_grain_eV": -0.797, "dft_version": "0.2.0", "k_mesh": [5, 4, 2], "energy_eV": -581473.1909710385, "stress_GPa": [[0.8764, -0.0019, -0.0807], [-0.0019, 1.6397, 0.0619], [-0.0807, 0.0619, -1.007]], "total_site_moment_bohr_magnetons": 0.0, "start_made_by": "relaxation in the learned potential PET-OMat", "start_angstrom": {"symbols": ["Cu", "Cu", "Cu", "Cu", "Cu", "Cu", "Cu", "Cu", "Cu", "Cu", "Cu", "Cu", "Cu", "Cu", "Cu", "Cu", "Cu", "Cu", "Cu", "Cu", "Cu", "Cu", "Cu", "Cu", "Cu", "Cu", "Cu", "Cu", "Cu", "Cu", "Cu", "Cu", "Cu", "Cu", "Cu", "Cu", "Cu", "Cu", "Cu", "Cu", "Cu", "Cu", "Cu", "Cu", "Cu", "Cu", "Cu", "Cu", "Cu", "Cu", "Cu", "Cu", "Cu", "Cu", "Cu", "Cu", "Cu", "Cu", "Cu", "Cu", "Cu", "Cu", "Cu", "Cu", "Cu", "Cu", "Cu", "Cu", "Cu", "Cu", "Cu", "Cu", "Cu", "Cu", "Cu", "Cu", "Nb", "Cu", "Cu", "Cu", "Cu", "Cu", "Cu", "Cu", "Cu", "Cu", "Cu", "Cu"], "cell": [[7.1536, 0.0, 0.0], [0.0, 7.997968, 0.0], [1.758593, 0.866447, 18.300013]], "positions": [[3.565931, 0.940275, 14.141297], [5.346491, 2.498739, 15.266082], [3.557468, 4.089983, 15.781254], [3.551568, 1.659062, 16.687837], [5.344187, 3.30332, 17.518985], [7.161984, 0.030549, 0.02159], [1.793993, 1.605266, 0.769226], [3.583291, 3.24816, 1.571793], [3.581591, 0.785803, 2.460951], [1.850528, 2.400058, 3.04866], [1.813709, 7.981529, 4.190435], [5.356264, 2.47592, 13.007974], [3.567482, 4.064413, 12.486342], [3.569507, 1.624559, 11.590869], [5.358281, 3.269472, 10.753312], [1.779054, 0.85068, 10.004519], [3.571379, 2.448416, 9.200095], [5.36037, 4.054138, 8.391646], [1.782108, 1.636333, 7.623327], [3.573862, 3.27046, 6.821614], [3.575348, 0.808892, 5.91712], [1.845801, 2.421528, 5.347789], [5.352434, 4.943983, 14.134192], [7.134014, 6.510182, 15.266926], [5.345123, 8.091956, 15.814071], [5.345021, 5.655428, 16.676434], [7.143407, 7.313201, 17.534067], [1.796658, 4.018252, -0.033167], [3.583927, 5.622328, 0.740476], [5.380238, 7.259037, 1.621324], [5.339971, 4.820445, 2.425386], [3.583562, 6.401578, 3.050435], [3.579637, 4.010394, 4.190921], [7.144685, 6.474516, 13.003864], [5.354659, 8.061132, 12.485977], [5.357409, 5.630622, 11.58291], [7.146935, 7.272024, 10.742023], [3.570535, 4.85278, 10.006665], [5.366655, 6.460156, 9.180502], [7.149047, 8.060321, 8.348479], [3.572535, 5.656953, 7.64136], [5.372149, 7.282904, 6.766447], [5.329746, 4.847903, 5.948784], [3.574263, 6.428688, 5.333775], [7.13727, 0.936967, 14.144668], [1.768204, 2.498002, 15.256714], [7.135542, 4.090907, 15.781404], [7.13847, 1.658324, 16.688317], [1.767058, 3.302224, 17.511721], [3.584864, 0.027338, -0.005852], [5.374542, 1.604503, 0.769228], [7.160284, 3.23803, 1.585845], [7.159893, 0.855165, 2.552513], [5.314271, 2.397558, 3.047785], [5.343814, 7.982221, 4.190204], [1.77986, 2.475323, 13.001409], [7.144402, 4.063969, 12.479788], [7.144617, 1.622203, 11.597914], [1.781122, 3.270318, 10.75055], [5.361679, 0.85027, 10.004218], [7.147437, 2.446072, 9.205419], [1.78378, 4.05466, 8.390703], [5.362599, 1.635881, 7.622822], [7.150749, 3.261817, 6.806998], [7.152014, 0.880177, 5.825295], [5.304558, 2.422437, 5.347729], [1.773744, 4.943994, 14.136237], [3.556734, 6.508675, 15.267235], [1.770372, 8.093902, 15.804523], [1.767902, 5.656049, 16.681674], [3.544638, 7.313268, 17.534255], [5.372998, 4.018343, -0.03323], [7.161427, 5.599705, 0.768578], [1.786771, 7.258987, 1.621517], [1.824858, 4.820942, 2.427856], [7.15972, 6.412329, 3.047546], [7.154682, 3.939625, 4.195523], [3.567866, 6.474921, 13.004264], [1.780089, 8.061352, 12.486945], [1.780006, 5.629756, 11.5838], [3.569654, 7.269869, 10.740973], [7.14682, 4.852634, 9.999844], [1.775814, 6.459898, 9.18075], [3.571985, 8.060331, 8.369891], [7.149376, 5.637208, 7.615622], [1.775316, 7.283739, 6.766146], [1.819968, 4.847256, 5.947293], [7.151633, 6.434191, 5.334518]]}, "relaxed_by_dft_angstrom": {"symbols": ["Cu", "Cu", "Cu", "Cu", "Cu", "Cu", "Cu", "Cu", "Cu", "Cu", "Cu", "Cu", "Cu", "Cu", "Cu", "Cu", "Cu", "Cu", "Cu", "Cu", "Cu", "Cu", "Cu", "Cu", "Cu", "Cu", "Cu", "Cu", "Cu", "Cu", "Cu", "Cu", "Cu", "Cu", "Cu", "Cu", "Cu", "Cu", "Cu", "Cu", "Cu", "Cu", "Cu", "Cu", "Cu", "Cu", "Cu", "Cu", "Cu", "Cu", "Cu", "Cu", "Cu", "Cu", "Cu", "Cu", "Cu", "Cu", "Cu", "Cu", "Cu", "Cu", "Cu", "Cu", "Cu", "Cu", "Cu", "Cu", "Cu", "Cu", "Cu", "Cu", "Cu", "Cu", "Cu", "Cu", "Nb", "Cu", "Cu", "Cu", "Cu", "Cu", "Cu", "Cu", "Cu", "Cu", "Cu", "Cu"], "cell": [[7.1536, 0.0, 0.0], [0.0, 7.997968, 0.0], [1.758593, 0.866447, 18.300013]], "positions": [[3.564543, 0.935436, 14.141079], [5.344216, 2.498909, 15.264502], [3.555711, 4.088069, 15.800524], [3.550759, 1.65927, 16.689419], [5.344983, 3.300762, 17.521774], [7.16112, 0.033362, 0.020278], [1.7954, 1.6084, 0.772369], [3.583108, 3.252576, 1.572145], [3.581566, 0.78507, 2.450905], [1.850612, 2.399718, 3.049385], [1.813391, 7.985112, 4.190739], [5.355916, 2.471934, 13.008978], [3.568353, 4.06068, 12.469082], [3.570867, 1.625027, 11.592549], [5.361841, 3.267478, 10.752682], [1.778633, 0.85185, 10.004909], [3.571634, 2.449042, 9.198558], [5.360167, 4.056309, 8.394303], [1.785833, 1.638412, 7.622592], [3.573512, 3.277472, 6.822207], [3.574355, 0.806918, 5.924856], [1.846252, 2.421053, 5.352447], [5.348955, 4.934009, 14.134911], [7.13326, 6.508819, 15.260978], [5.345645, 8.092823, 15.822155], [5.346467, 5.652917, 16.672712], [7.14278, 7.315105, 17.52762], [1.796815, 4.020084, -0.03694], [3.584652, 5.624781, 0.733913], [5.3793, 7.256641, 1.619558], [5.338943, 4.820582, 2.405719], [3.583154, 6.400995, 3.051037], [3.578512, 4.012395, 4.191702], [7.147643, 6.466568, 13.002265], [5.356242, 8.056764, 12.482736], [5.357372, 5.631532, 11.586731], [7.146884, 7.273033, 10.742774], [3.572706, 4.85289, 10.006565], [5.367107, 6.464487, 9.183046], [7.149132, 8.06404, 8.346453], [3.572977, 5.662104, 7.646861], [5.37183, 7.281575, 6.764983], [5.32928, 4.848058, 5.964693], [3.573634, 6.425613, 5.331856], [7.138197, 0.936395, 14.144711], [1.77062, 2.495593, 15.251492], [7.137209, 4.088295, 15.786535], [7.139562, 1.661905, 16.687978], [1.766389, 3.300412, 17.508897], [3.584864, 0.028682, -0.004788], [5.372685, 1.607568, 0.773621], [7.159172, 3.245602, 1.576769], [7.158636, 0.857648, 2.532305], [5.312472, 2.400001, 3.050116], [5.3424, 7.986106, 4.189974], [1.781329, 2.470412, 12.999442], [7.14442, 4.058883, 12.471704], [7.144092, 1.619425, 11.603922], [1.779071, 3.267955, 10.749431], [5.36286, 0.851006, 10.006665], [7.148542, 2.445646, 9.209257], [1.784385, 4.057629, 8.396334], [5.359823, 1.638577, 7.624289], [7.151515, 3.26526, 6.820093], [7.152166, 0.881657, 5.842251], [5.303871, 2.421072, 5.353634], [1.777211, 4.934521, 14.134871], [3.558336, 6.505221, 15.26366], [1.770479, 8.093545, 15.814706], [1.767191, 5.65893, 16.67801], [3.546255, 7.313941, 17.529947], [5.372807, 4.01839, -0.041435], [7.159854, 5.605789, 0.762135], [1.786742, 7.256096, 1.620215], [1.824689, 4.820569, 2.410721], [7.157992, 6.412544, 3.046348], [7.154997, 3.938077, 4.201079], [3.56585, 6.471077, 13.003643], [1.779432, 8.057699, 12.475905], [1.780677, 5.627233, 11.582926], [3.570121, 7.270682, 10.741586], [7.145331, 4.856064, 10.002538], [1.775355, 6.463134, 9.184596], [3.572136, 8.062434, 8.367671], [7.149667, 5.641442, 7.620596], [1.775367, 7.280663, 6.766931], [1.820078, 4.848076, 5.966561], [7.1513, 6.433149, 5.335267]]}}, {"cell": "Σ5(210) tilt boundary with one Nb", "site": "in place of one Cu, 0.1 Å from site 4, 12 neighbours at 2.55–2.67 Å and the next at 3.32", "energy_from_the_grain_eV": -0.354, "dft_version": "0.2.0", "k_mesh": [5, 4, 2], "energy_eV": -581472.7577444607, "stress_GPa": [[0.6493, -0.0063, -0.063], [-0.0063, 1.0464, -0.0268], [-0.063, -0.0268, -0.7972]], "total_site_moment_bohr_magnetons": 0.0, "start_made_by": "relaxation in the learned potential PET-OMat", "start_angstrom": {"symbols": ["Cu", "Cu", "Cu", "Cu", "Cu", "Cu", "Cu", "Cu", "Cu", "Cu", "Cu", "Cu", "Cu", "Cu", "Cu", "Cu", "Cu", "Cu", "Cu", "Cu", "Cu", "Cu", "Cu", "Cu", "Cu", "Cu", "Cu", "Cu", "Cu", "Cu", "Cu", "Cu", "Cu", "Cu", "Cu", "Cu", "Cu", "Cu", "Cu", "Cu", "Cu", "Cu", "Cu", "Cu", "Cu", "Cu", "Cu", "Cu", "Cu", "Cu", "Cu", "Cu", "Cu", "Cu", "Cu", "Cu", "Cu", "Cu", "Cu", "Cu", "Cu", "Cu", "Cu", "Cu", "Cu", "Cu", "Cu", "Cu", "Cu", "Cu", "Cu", "Cu", "Cu", "Nb", "Cu", "Cu", "Cu", "Cu", "Cu", "Cu", "Cu", "Cu", "Cu", "Cu", "Cu", "Cu", "Cu", "Cu"], "cell": [[7.1536, 0.0, 0.0], [0.0, 7.997968, 0.0], [1.758593, 0.866447, 18.300013]], "positions": [[3.563118, 0.945522, 14.125092], [5.325462, 2.521094, 15.251625], [3.558539, 4.10971, 15.820045], [3.558201, 1.650345, 16.684216], [5.342537, 3.313358, 17.522049], [7.134456, 0.032672, -0.029856], [1.79794, 1.636039, 0.740627], [3.565507, 3.215392, 1.624607], [3.664924, 0.796211, 2.586994], [1.7965, 2.280211, 3.060602], [1.788116, 7.952056, 4.269429], [5.357544, 2.479883, 12.990166], [3.567602, 4.066239, 12.47163], [3.567401, 1.637057, 11.572235], [5.357534, 3.27898, 10.728476], [1.781039, 0.863891, 9.984312], [3.568495, 2.469207, 9.169062], [5.359485, 4.072302, 8.350649], [1.783267, 1.660142, 7.603366], [3.575663, 3.303442, 6.76333], [3.56698, 0.871412, 5.901308], [1.785064, 2.464461, 5.329896], [5.343011, 4.948013, 14.126658], [7.135006, 6.507596, 15.249918], [5.350407, 8.097494, 15.76736], [5.348128, 5.661674, 16.673092], [7.134008, 7.303467, 17.507955], [1.797682, 4.057412, 0.012113], [3.620223, 5.568723, 0.770738], [5.374463, 7.236776, 1.597252], [5.372124, 4.730214, 2.423559], [3.70487, 6.315839, 3.120957], [3.590903, 3.941519, 4.207041], [7.143912, 6.482674, 12.991425], [5.356154, 8.069281, 12.467314], [5.35891, 5.632177, 11.575106], [7.144788, 7.278867, 10.733258], [3.57017, 4.858711, 9.993652], [5.358622, 6.461889, 9.178959], [7.14478, 8.071374, 8.365979], [3.57082, 5.649076, 7.622591], [5.360796, 7.290809, 6.786212], [5.362425, 4.87075, 5.851257], [3.558375, 6.46218, 5.373689], [7.140573, 0.957181, 14.121903], [1.790415, 2.520565, 15.25255], [7.135365, 4.09535, 15.768339], [7.133677, 1.679574, 16.64966], [1.77099, 3.31308, 17.522494], [3.615266, 0.03245, -0.028386], [5.374339, 1.609056, 0.783927], [7.180124, 3.214188, 1.625068], [7.078963, 0.79649, 2.590984], [5.371698, 2.428719, 3.081564], [5.366649, 7.979264, 4.270742], [1.777782, 2.479769, 12.990973], [7.143428, 4.069484, 12.478835], [7.145793, 1.638212, 11.568892], [1.780518, 3.279269, 10.729702], [5.358362, 0.864845, 9.98986], [7.148979, 2.46952, 9.167564], [1.782628, 4.071809, 8.352766], [5.359682, 1.658225, 7.615768], [7.146416, 3.303768, 6.763055], [7.157118, 0.872142, 5.902128], [5.361795, 2.437839, 5.345317], [1.783818, 4.947291, 14.126813], [3.55742, 6.505315, 15.235669], [1.766919, 8.097841, 15.768371], [1.766836, 5.661069, 16.673224], [3.557094, 7.305629, 17.499318], [5.374499, 3.982022, -0.041679], [7.127401, 5.567157, 0.77099], [1.79605, 7.227162, 1.702058], [1.794394, 4.74264, 2.601975], [7.040263, 6.315134, 3.122015], [7.142226, 3.942522, 4.207612], [3.568082, 6.479683, 12.977811], [1.778057, 8.068682, 12.464414], [1.777485, 5.630312, 11.579034], [3.570304, 7.281313, 10.72892], [7.14576, 4.857618, 9.994822], [1.781632, 6.460538, 9.189727], [3.574643, 8.071663, 8.364659], [7.14861, 5.649249, 7.624049], [1.784093, 7.291851, 6.812754], [1.785413, 4.859593, 5.864186], [7.164686, 6.462458, 5.375324]]}, "relaxed_by_dft_angstrom": {"symbols": ["Cu", "Cu", "Cu", "Cu", "Cu", "Cu", "Cu", "Cu", "Cu", "Cu", "Cu", "Cu", "Cu", "Cu", "Cu", "Cu", "Cu", "Cu", "Cu", "Cu", "Cu", "Cu", "Cu", "Cu", "Cu", "Cu", "Cu", "Cu", "Cu", "Cu", "Cu", "Cu", "Cu", "Cu", "Cu", "Cu", "Cu", "Cu", "Cu", "Cu", "Cu", "Cu", "Cu", "Cu", "Cu", "Cu", "Cu", "Cu", "Cu", "Cu", "Cu", "Cu", "Cu", "Cu", "Cu", "Cu", "Cu", "Cu", "Cu", "Cu", "Cu", "Cu", "Cu", "Cu", "Cu", "Cu", "Cu", "Cu", "Cu", "Cu", "Cu", "Cu", "Cu", "Nb", "Cu", "Cu", "Cu", "Cu", "Cu", "Cu", "Cu", "Cu", "Cu", "Cu", "Cu", "Cu", "Cu", "Cu"], "cell": [[7.1536, 0.0, 0.0], [0.0, 7.997968, 0.0], [1.758593, 0.866447, 18.300013]], "positions": [[3.564557, 0.936241, 14.129208], [5.326793, 2.517857, 15.248241], [3.559002, 4.107005, 15.834449], [3.556789, 1.655264, 16.677834], [5.345227, 3.310863, 17.523464], [7.128286, 0.032953, -0.03579], [1.796061, 1.640307, 0.733708], [3.569409, 3.215601, 1.626456], [3.675089, 0.802991, 2.570294], [1.796261, 2.270938, 3.058233], [1.790207, 7.945975, 4.278485], [5.355689, 2.475157, 12.990408], [3.567857, 4.06284, 12.464878], [3.568569, 1.635697, 11.571618], [5.357922, 3.275093, 10.724742], [1.779863, 0.864055, 9.98529], [3.567654, 2.469248, 9.167663], [5.360387, 4.074339, 8.344347], [1.783153, 1.662304, 7.598429], [3.570307, 3.30997, 6.761725], [3.57013, 0.875637, 5.909671], [1.786662, 2.467368, 5.322171], [5.342917, 4.94018, 14.133521], [7.134568, 6.501311, 15.244861], [5.350871, 8.091713, 15.786929], [5.348283, 5.66403, 16.67763], [7.134977, 7.299839, 17.5088], [1.797258, 4.056874, 0.008591], [3.615209, 5.569724, 0.773695], [5.37497, 7.22941, 1.599978], [5.372226, 4.74184, 2.426126], [3.696901, 6.318869, 3.125887], [3.583869, 3.95322, 4.205416], [7.144856, 6.477912, 12.988459], [5.355431, 8.064792, 12.448897], [5.357527, 5.625967, 11.582299], [7.146117, 7.274358, 10.729511], [3.570476, 4.857105, 9.993763], [5.359415, 6.460087, 9.182635], [7.14632, 8.07315, 8.359659], [3.569641, 5.654223, 7.624954], [5.359214, 7.292998, 6.790838], [5.362658, 4.87719, 5.859437], [3.563198, 6.464123, 5.373782], [7.13933, 0.940291, 14.122474], [1.789977, 2.518012, 15.245971], [7.135259, 4.094413, 15.791812], [7.134903, 1.678782, 16.642789], [1.769196, 3.311097, 17.521589], [3.620549, 0.031832, -0.032777], [5.374665, 1.607831, 0.78855], [7.175991, 3.213525, 1.625816], [7.067384, 0.802704, 2.579356], [5.370837, 2.438175, 3.091404], [5.363574, 7.975139, 4.265424], [1.779602, 2.473887, 12.98883], [7.143628, 4.063559, 12.471793], [7.144933, 1.635525, 11.571464], [1.780349, 3.276867, 10.727846], [5.359419, 0.863559, 9.985654], [7.149638, 2.46931, 9.165592], [1.782323, 4.072912, 8.350196], [5.359596, 1.663747, 7.612908], [7.151417, 3.308712, 6.758411], [7.152836, 0.878591, 5.903832], [5.359475, 2.450001, 5.348553], [1.783443, 4.941795, 14.132824], [3.558638, 6.501299, 15.232379], [1.767043, 8.090451, 15.77931], [1.767328, 5.663393, 16.676578], [3.555699, 7.310565, 17.496754], [5.374866, 3.986907, -0.034684], [7.132331, 5.568224, 0.775221], [1.794208, 7.241427, 1.704081], [1.795007, 4.736863, 2.582622], [7.048607, 6.317238, 3.12942], [7.149311, 3.951462, 4.203944], [3.568303, 6.479337, 12.980038], [1.779858, 8.064043, 12.452942], [1.779523, 5.625198, 11.584214], [3.569662, 7.27631, 10.72812], [7.145945, 4.85641, 9.99767], [1.781745, 6.460576, 9.192348], [3.572662, 8.073555, 8.365566], [7.151133, 5.65269, 7.626898], [1.785344, 7.294104, 6.811384], [1.784607, 4.868571, 5.867529], [7.159281, 6.468175, 5.377874]]}}, {"cell": "clean Σ9(221) tilt boundary", "dft_version": "0.2.0", "k_mesh": [4, 4, 2], "energy_eV": -636592.3994712739, "stress_GPa": [[0.9708, -0.0, -0.0], [-0.0, -0.3315, -0.0619], [-0.0, -0.0619, -0.0917]], "total_site_moment_bohr_magnetons": 0.0, "start_made_by": "relaxation in the learned potential PET-OMat", "start_angstrom": {"symbols": ["Cu", "Cu", "Cu", "Cu", "Cu", "Cu", "Cu", "Cu", "Cu", "Cu", "Cu", "Cu", "Cu", "Cu", "Cu", "Cu", "Cu", "Cu", "Cu", "Cu", "Cu", "Cu", "Cu", "Cu", "Cu", "Cu", "Cu", "Cu", "Cu", "Cu", "Cu", "Cu", "Cu", "Cu", "Cu", "Cu", "Cu", "Cu", "Cu", "Cu", "Cu", "Cu", "Cu", "Cu", "Cu", "Cu", "Cu", "Cu", "Cu", "Cu", "Cu", "Cu", "Cu", "Cu", "Cu", "Cu", "Cu", "Cu", "Cu", "Cu", "Cu", "Cu", "Cu", "Cu", "Cu", "Cu", "Cu", "Cu", "Cu", "Cu", "Cu", "Cu", "Cu", "Cu", "Cu", "Cu", "Cu", "Cu", "Cu", "Cu", "Cu", "Cu", "Cu", "Cu", "Cu", "Cu", "Cu", "Cu", "Cu", "Cu", "Cu", "Cu", "Cu", "Cu", "Cu", "Cu"], "cell": [[7.587539, -0.0, -0.0], [-0.0, 7.587539, -0.0], [-0.0, 2.402721, 19.598203]], "positions": [[5.68812, 9.375625, 15.15162], [6.95271, 3.921961, 15.783178], [5.68812, 6.052104, 16.300645], [6.95271, 8.132839, 16.919518], [5.68812, 2.650113, 17.546011], [6.95271, 4.77967, 18.116128], [5.68812, 6.873918, 18.711357], [6.95271, 8.972831, 19.317715], [0.629761, 1.107482, 0.306869], [1.894351, 3.206395, 0.913228], [0.629761, 5.300643, 1.508456], [1.894351, 7.430201, 2.078573], [0.629761, 1.947474, 2.705067], [1.894351, 4.02821, 3.323939], [0.629761, 6.158352, 3.841406], [1.894351, 0.704688, 4.472964], [6.95271, 7.332763, 14.467547], [6.95271, 3.095107, 13.490438], [5.68812, 5.159107, 13.942937], [0.629761, 6.926762, 12.363475], [6.95271, 8.973816, 11.868933], [0.629761, 3.618457, 11.425226], [6.95271, 5.651525, 10.679329], [0.629761, 7.741264, 10.023437], [6.95271, 2.33905, 9.601147], [0.629761, 4.428788, 8.945255], [6.95271, 6.461857, 8.199358], [0.629761, 1.106497, 7.755652], [6.95271, 3.153552, 7.26111], [1.894351, 4.921206, 5.681647], [0.629761, 6.985206, 6.134146], [0.629761, 2.74755, 5.157038], [0.629761, 9.375625, 15.15162], [1.894351, 3.921961, 15.783178], [0.629761, 6.052104, 16.300645], [1.894351, 8.132839, 16.919518], [0.629761, 2.650113, 17.546011], [1.894351, 4.77967, 18.116128], [0.629761, 6.873918, 18.711357], [1.894351, 8.972831, 19.317715], [3.15894, 1.107482, 0.306869], [4.42353, 3.206395, 0.913228], [3.15894, 5.300643, 1.508456], [4.42353, 7.430201, 2.078573], [3.15894, 1.947474, 2.705067], [4.42353, 4.02821, 3.323939], [3.15894, 6.158352, 3.841406], [4.42353, 0.704688, 4.472964], [1.894351, 7.332763, 14.467547], [1.894351, 3.095107, 13.490438], [0.629761, 5.159107, 13.942937], [3.15894, 6.926762, 12.363475], [1.894351, 8.973816, 11.868933], [3.15894, 3.618457, 11.425226], [1.894351, 5.651525, 10.679329], [3.15894, 7.741264, 10.023437], [1.894351, 2.33905, 9.601147], [3.15894, 4.428788, 8.945255], [1.894351, 6.461857, 8.199358], [3.15894, 1.106497, 7.755652], [1.894351, 3.153552, 7.26111], [4.42353, 4.921206, 5.681647], [3.15894, 6.985206, 6.134146], [3.15894, 2.74755, 5.157038], [3.15894, 9.375625, 15.15162], [4.42353, 3.921961, 15.783178], [3.15894, 6.052104, 16.300645], [4.42353, 8.132839, 16.919518], [3.15894, 2.650113, 17.546011], [4.42353, 4.77967, 18.116128], [3.15894, 6.873918, 18.711357], [4.42353, 8.972831, 19.317715], [5.68812, 1.107482, 0.306869], [6.95271, 3.206395, 0.913228], [5.68812, 5.300643, 1.508456], [6.95271, 7.430201, 2.078573], [5.68812, 1.947474, 2.705067], [6.95271, 4.02821, 3.323939], [5.68812, 6.158352, 3.841406], [6.95271, 0.704688, 4.472964], [4.42353, 7.332763, 14.467547], [4.42353, 3.095107, 13.490438], [3.15894, 5.159107, 13.942937], [5.68812, 6.926762, 12.363475], [4.42353, 8.973816, 11.868933], [5.68812, 3.618457, 11.425226], [4.42353, 5.651525, 10.679329], [5.68812, 7.741264, 10.023437], [4.42353, 2.33905, 9.601147], [5.68812, 4.428788, 8.945255], [4.42353, 6.461857, 8.199358], [5.68812, 1.106497, 7.755652], [4.42353, 3.153552, 7.26111], [6.95271, 4.921206, 5.681647], [5.68812, 6.985206, 6.134146], [5.68812, 2.74755, 5.157038]]}, "relaxed_by_dft_angstrom": {"symbols": ["Cu", "Cu", "Cu", "Cu", "Cu", "Cu", "Cu", "Cu", "Cu", "Cu", "Cu", "Cu", "Cu", "Cu", "Cu", "Cu", "Cu", "Cu", "Cu", "Cu", "Cu", "Cu", "Cu", "Cu", "Cu", "Cu", "Cu", "Cu", "Cu", "Cu", "Cu", "Cu", "Cu", "Cu", "Cu", "Cu", "Cu", "Cu", "Cu", "Cu", "Cu", "Cu", "Cu", "Cu", "Cu", "Cu", "Cu", "Cu", "Cu", "Cu", "Cu", "Cu", "Cu", "Cu", "Cu", "Cu", "Cu", "Cu", "Cu", "Cu", "Cu", "Cu", "Cu", "Cu", "Cu", "Cu", "Cu", "Cu", "Cu", "Cu", "Cu", "Cu", "Cu", "Cu", "Cu", "Cu", "Cu", "Cu", "Cu", "Cu", "Cu", "Cu", "Cu", "Cu", "Cu", "Cu", "Cu", "Cu", "Cu", "Cu", "Cu", "Cu", "Cu", "Cu", "Cu", "Cu"], "cell": [[7.587539, 0.0, 0.0], [0.0, 7.587539, 0.0], [0.0, 2.402721, 19.598203]], "positions": [[5.68812, 9.375625, 15.15162], [6.95271, 3.921961, 15.783178], [5.68812, 6.052104, 16.300645], [6.95271, 8.132839, 16.919518], [5.68812, 2.650113, 17.546011], [6.95271, 4.77967, 18.116128], [5.68812, 6.873918, 18.711357], [6.95271, 8.972831, 19.317715], [0.629761, 1.107482, 0.306869], [1.894351, 3.206395, 0.913228], [0.629761, 5.300643, 1.508456], [1.894351, 7.430201, 2.078573], [0.629761, 1.947474, 2.705067], [1.894351, 4.02821, 3.323939], [0.629761, 6.158352, 3.841406], [1.894351, 0.704688, 4.472964], [6.95271, 7.332763, 14.467547], [6.95271, 3.095107, 13.490438], [5.68812, 5.159107, 13.942937], [0.629761, 6.926762, 12.363475], [6.95271, 8.973816, 11.868933], [0.629761, 3.618457, 11.425226], [6.95271, 5.651525, 10.679329], [0.629761, 7.741264, 10.023437], [6.95271, 2.33905, 9.601147], [0.629761, 4.428788, 8.945255], [6.95271, 6.461857, 8.199358], [0.629761, 1.106497, 7.755652], [6.95271, 3.153552, 7.26111], [1.894351, 4.921206, 5.681647], [0.629761, 6.985206, 6.134146], [0.629761, 2.74755, 5.157038], [0.629761, 9.375625, 15.15162], [1.894351, 3.921961, 15.783178], [0.629761, 6.052104, 16.300645], [1.894351, 8.132839, 16.919518], [0.629761, 2.650113, 17.546011], [1.894351, 4.77967, 18.116128], [0.629761, 6.873918, 18.711357], [1.894351, 8.972831, 19.317715], [3.15894, 1.107482, 0.306869], [4.42353, 3.206395, 0.913228], [3.15894, 5.300643, 1.508456], [4.42353, 7.430201, 2.078573], [3.15894, 1.947474, 2.705067], [4.42353, 4.02821, 3.323939], [3.15894, 6.158352, 3.841406], [4.42353, 0.704688, 4.472964], [1.894351, 7.332763, 14.467547], [1.894351, 3.095107, 13.490438], [0.629761, 5.159107, 13.942937], [3.15894, 6.926762, 12.363475], [1.894351, 8.973816, 11.868933], [3.15894, 3.618457, 11.425226], [1.894351, 5.651525, 10.679329], [3.15894, 7.741264, 10.023437], [1.894351, 2.33905, 9.601147], [3.15894, 4.428788, 8.945255], [1.894351, 6.461857, 8.199358], [3.15894, 1.106497, 7.755652], [1.894351, 3.153552, 7.26111], [4.42353, 4.921206, 5.681647], [3.15894, 6.985206, 6.134146], [3.15894, 2.74755, 5.157038], [3.15894, 9.375625, 15.15162], [4.42353, 3.921961, 15.783178], [3.15894, 6.052104, 16.300645], [4.42353, 8.132839, 16.919518], [3.15894, 2.650113, 17.546011], [4.42353, 4.77967, 18.116128], [3.15894, 6.873918, 18.711357], [4.42353, 8.972831, 19.317715], [5.68812, 1.107482, 0.306869], [6.95271, 3.206395, 0.913228], [5.68812, 5.300643, 1.508456], [6.95271, 7.430201, 2.078573], [5.68812, 1.947474, 2.705067], [6.95271, 4.02821, 3.323939], [5.68812, 6.158352, 3.841406], [6.95271, 0.704688, 4.472964], [4.42353, 7.332763, 14.467547], [4.42353, 3.095107, 13.490438], [3.15894, 5.159107, 13.942937], [5.68812, 6.926762, 12.363475], [4.42353, 8.973816, 11.868933], [5.68812, 3.618457, 11.425226], [4.42353, 5.651525, 10.679329], [5.68812, 7.741264, 10.023437], [4.42353, 2.33905, 9.601147], [5.68812, 4.428788, 8.945255], [4.42353, 6.461857, 8.199358], [5.68812, 1.106497, 7.755652], [4.42353, 3.153552, 7.26111], [6.95271, 4.921206, 5.681647], [5.68812, 6.985206, 6.134146], [5.68812, 2.74755, 5.157038]]}}, {"cell": "Σ9(221) tilt boundary with one Nb", "site": "in place of one Cu, 0.4 Å from site 4, with like sites only 2.53 Å apart, 11 neighbours at 2.45–2.84 Å and the next at 3.11", "energy_from_the_grain_eV": -0.4, "dft_version": "0.2.0", "k_mesh": [4, 4, 2], "energy_eV": -634523.9873217039, "stress_GPa": [[0.1775, -0.0, -0.0], [-0.0, -1.0336, 0.1759], [-0.0, 0.1759, -1.0783]], "total_site_moment_bohr_magnetons": 0.0, "start_made_by": "relaxation in the learned potential PET-OMat", "start_angstrom": {"symbols": ["Cu", "Cu", "Cu", "Cu", "Cu", "Cu", "Cu", "Cu", "Cu", "Cu", "Cu", "Cu", "Cu", "Cu", "Cu", "Cu", "Cu", "Cu", "Cu", "Cu", "Cu", "Cu", "Cu", "Cu", "Cu", "Cu", "Cu", "Cu", "Cu", "Cu", "Cu", "Cu", "Cu", "Cu", "Cu", "Cu", "Cu", "Cu", "Cu", "Cu", "Cu", "Cu", "Cu", "Cu", "Cu", "Cu", "Cu", "Cu", "Cu", "Cu", "Cu", "Cu", "Cu", "Cu", "Cu", "Cu", "Cu", "Cu", "Cu", "Cu", "Cu", "Nb", "Cu", "Cu", "Cu", "Cu", "Cu", "Cu", "Cu", "Cu", "Cu", "Cu", "Cu", "Cu", "Cu", "Cu", "Cu", "Cu", "Cu", "Cu", "Cu", "Cu", "Cu", "Cu", "Cu", "Cu", "Cu", "Cu", "Cu", "Cu", "Cu", "Cu", "Cu", "Cu", "Cu", "Cu"], "cell": [[7.587539, 0.0, 0.0], [0.0, 7.587539, 0.0], [0.0, 2.402721, 19.598203]], "positions": [[5.688396, 9.381083, 15.150968], [6.956508, 3.924986, 15.799148], [5.688875, 6.075338, 16.304512], [6.953193, 8.147668, 16.910803], [5.68978, 2.662348, 17.551042], [6.952913, 4.804667, 18.110031], [5.688149, 6.901515, 18.707117], [6.953596, 8.989977, 19.312095], [0.630705, 1.137854, 0.286645], [1.898292, 3.245112, 0.895973], [0.630705, 5.323726, 1.502972], [1.896303, 7.455789, 2.050321], [0.630705, 2.001635, 2.656872], [1.898252, 4.066012, 3.32942], [0.630705, 6.186877, 3.817938], [1.878232, 0.742742, 4.383471], [6.956926, 7.346193, 14.437628], [6.95405, 3.100026, 13.502634], [5.690868, 5.150091, 14.000974], [0.630705, 6.846814, 12.322318], [6.961604, 8.928562, 11.932107], [0.630705, 3.609775, 11.44795], [6.947974, 5.590897, 10.608756], [0.630705, 7.703294, 10.019082], [6.960586, 2.345344, 9.655993], [0.630705, 4.367703, 8.894522], [6.959106, 6.399526, 8.150671], [0.630705, 1.108056, 7.803416], [6.930691, 3.105329, 7.218617], [1.862064, 4.976251, 5.703239], [0.630705, 7.084416, 6.095709], [0.630705, 2.769856, 5.127765], [0.630705, 9.379554, 15.152388], [1.892441, 3.924986, 15.799148], [0.630705, 6.071506, 16.289776], [1.895756, 8.147668, 16.910803], [0.630705, 2.660774, 17.547592], [1.896035, 4.804667, 18.110031], [0.630705, 6.898222, 18.698243], [1.895353, 8.989977, 19.312095], [3.161069, 1.135821, 0.295875], [4.424474, 3.246373, 0.901364], [3.160806, 5.327866, 1.517634], [4.424474, 7.450672, 2.067203], [3.163813, 1.993736, 2.667789], [4.424474, 4.078319, 3.366721], [3.162401, 6.185013, 3.876095], [4.424474, 0.740491, 4.409724], [1.892022, 7.346193, 14.437628], [1.894899, 3.100026, 13.502634], [0.630705, 5.155549, 13.963466], [3.152738, 6.823808, 12.362516], [1.887345, 8.928562, 11.932107], [3.159134, 3.600378, 11.445464], [1.900974, 5.590897, 10.608756], [3.153183, 7.708663, 10.127166], [1.888362, 2.345344, 9.655993], [3.197128, 4.388375, 8.844844], [1.889842, 6.399526, 8.150671], [3.08961, 1.035168, 7.943996], [1.918258, 3.105329, 7.218617], [4.424474, 4.963732, 6.027591], [3.117486, 7.176624, 6.124829], [3.152305, 2.758008, 5.122698], [3.160553, 9.381083, 15.150968], [4.424474, 3.924205, 15.807185], [3.160074, 6.075338, 16.304512], [4.424474, 8.151343, 16.916301], [3.159169, 2.662348, 17.551042], [4.424474, 4.803835, 18.114257], [3.1608, 6.901515, 18.707117], [4.424474, 8.992472, 19.319363], [5.68788, 1.135821, 0.295875], [6.950657, 3.245112, 0.895973], [5.688143, 5.327866, 1.517634], [6.952646, 7.455789, 2.050321], [5.685136, 1.993736, 2.667789], [6.950696, 4.066012, 3.32942], [5.686548, 6.185013, 3.876095], [6.970717, 0.742742, 4.383471], [4.424474, 7.343422, 14.446351], [4.424474, 3.116711, 13.507924], [3.158081, 5.150091, 14.000974], [5.69621, 6.823808, 12.362516], [4.424474, 8.912559, 11.993576], [5.689814, 3.600378, 11.445464], [4.424474, 5.591583, 10.637729], [5.695766, 7.708663, 10.127166], [4.424474, 2.297168, 9.702798], [5.651821, 4.388375, 8.844844], [4.424474, 6.518971, 8.228721], [5.759339, 1.035168, 7.943996], [4.424474, 2.845818, 7.286512], [6.986885, 4.976251, 5.703239], [5.731463, 7.176624, 6.124829], [5.696644, 2.758008, 5.122698]]}, "relaxed_by_dft_angstrom": {"symbols": ["Cu", "Cu", "Cu", "Cu", "Cu", "Cu", "Cu", "Cu", "Cu", "Cu", "Cu", "Cu", "Cu", "Cu", "Cu", "Cu", "Cu", "Cu", "Cu", "Cu", "Cu", "Cu", "Cu", "Cu", "Cu", "Cu", "Cu", "Cu", "Cu", "Cu", "Cu", "Cu", "Cu", "Cu", "Cu", "Cu", "Cu", "Cu", "Cu", "Cu", "Cu", "Cu", "Cu", "Cu", "Cu", "Cu", "Cu", "Cu", "Cu", "Cu", "Cu", "Cu", "Cu", "Cu", "Cu", "Cu", "Cu", "Cu", "Cu", "Cu", "Cu", "Nb", "Cu", "Cu", "Cu", "Cu", "Cu", "Cu", "Cu", "Cu", "Cu", "Cu", "Cu", "Cu", "Cu", "Cu", "Cu", "Cu", "Cu", "Cu", "Cu", "Cu", "Cu", "Cu", "Cu", "Cu", "Cu", "Cu", "Cu", "Cu", "Cu", "Cu", "Cu", "Cu", "Cu", "Cu"], "cell": [[7.587539, 0.0, 0.0], [0.0, 7.587539, 0.0], [0.0, 2.402721, 19.598203]], "positions": [[5.688571, 9.387338, 15.150587], [6.95872, 3.927058, 15.797396], [5.688587, 6.075668, 16.310209], [6.951988, 8.150096, 16.909904], [5.691814, 2.664775, 17.550424], [6.951998, 4.805601, 18.114074], [5.686619, 6.902831, 18.709349], [6.951296, 8.990185, 19.313256], [0.630705, 1.133773, 0.28339], [1.896185, 3.243755, 0.899946], [0.630705, 5.326597, 1.49506], [1.897818, 7.458537, 2.052707], [0.630705, 1.994689, 2.658011], [1.897032, 4.066368, 3.320337], [0.630705, 6.188165, 3.811076], [1.880555, 0.738723, 4.387994], [6.95649, 7.344811, 14.44556], [6.955865, 3.104713, 13.497699], [5.690822, 5.1546, 14.010657], [0.630705, 6.859304, 12.322963], [6.962287, 8.935107, 11.918249], [0.630705, 3.597974, 11.429026], [6.949727, 5.592702, 10.612327], [0.630705, 7.703425, 10.009942], [6.960086, 2.337968, 9.643088], [0.630705, 4.363846, 8.901304], [6.95913, 6.392328, 8.155836], [0.630705, 1.109193, 7.794742], [6.926355, 3.117872, 7.218176], [1.85937, 4.969196, 5.667967], [0.630705, 7.076582, 6.096182], [0.630705, 2.768197, 5.121004], [0.630705, 9.384554, 15.155148], [1.890229, 3.927058, 15.797396], [0.630705, 6.070351, 16.289553], [1.89696, 8.150096, 16.909904], [0.630705, 2.659349, 17.546455], [1.89695, 4.805601, 18.114074], [0.630705, 6.898163, 18.694414], [1.897652, 8.990185, 19.313256], [3.162285, 1.13703, 0.300271], [4.424474, 3.247603, 0.903951], [3.161462, 5.328051, 1.518825], [4.424474, 7.448993, 2.075792], [3.16568, 1.993662, 2.672166], [4.424474, 4.081204, 3.364824], [3.164638, 6.188597, 3.879133], [4.424474, 0.747129, 4.421533], [1.892458, 7.344811, 14.44556], [1.893084, 3.104713, 13.497699], [0.630705, 5.161696, 13.961837], [3.150469, 6.829008, 12.365826], [1.886662, 8.935107, 11.918249], [3.156615, 3.593401, 11.432236], [1.899222, 5.592702, 10.612327], [3.152828, 7.706441, 10.124954], [1.888862, 2.337968, 9.643088], [3.199085, 4.384565, 8.862342], [1.889819, 6.392328, 8.155836], [3.089735, 1.030058, 7.937375], [1.922593, 3.117872, 7.218176], [4.424474, 4.953737, 6.06317], [3.111462, 7.163798, 6.128715], [3.150381, 2.764009, 5.119181], [3.160378, 9.387338, 15.150587], [4.424474, 3.922392, 15.803224], [3.160362, 6.075668, 16.310209], [4.424474, 8.157206, 16.916641], [3.157135, 2.664775, 17.550424], [4.424474, 4.801647, 18.114103], [3.162329, 6.902831, 18.709349], [4.424474, 8.996787, 19.320744], [5.686663, 1.13703, 0.300271], [6.952764, 3.243755, 0.899946], [5.687486, 5.328051, 1.518825], [6.951131, 7.458537, 2.052707], [5.683269, 1.993662, 2.672166], [6.951917, 4.066368, 3.320337], [5.68431, 6.188597, 3.879133], [6.968393, 0.738723, 4.387994], [4.424474, 7.343408, 14.454136], [4.424474, 3.124489, 13.499546], [3.158127, 5.1546, 14.010657], [5.698479, 6.829008, 12.365826], [4.424474, 8.915671, 11.991182], [5.692334, 3.593401, 11.432236], [4.424474, 5.593997, 10.645239], [5.696121, 7.706441, 10.124954], [4.424474, 2.283498, 9.702062], [5.649864, 4.384565, 8.862342], [4.424474, 6.519874, 8.244955], [5.759214, 1.030058, 7.937375], [4.424474, 2.837922, 7.304083], [6.989579, 4.969196, 5.667967], [5.737487, 7.163798, 6.128715], [5.698567, 2.764009, 5.119181]]}}, {"cell": "Σ9(221) tilt boundary with one Nb", "site": "in place of one Cu, 0.4 Å from site 3, with like sites only 2.53 Å apart, 11 neighbours at 2.44–2.81 Å and the next at 3.11", "energy_from_the_grain_eV": -0.393, "dft_version": "0.2.0", "k_mesh": [4, 4, 2], "energy_eV": -634523.9832029663, "stress_GPa": [[0.2147, -0.0, -0.0], [-0.0, -1.2176, -0.25], [-0.0, -0.25, -0.9972]], "total_site_moment_bohr_magnetons": 0.0, "start_made_by": "relaxation in the learned potential PET-OMat", "start_angstrom": {"symbols": ["Cu", "Cu", "Cu", "Cu", "Cu", "Cu", "Cu", "Cu", "Cu", "Cu", "Cu", "Cu", "Cu", "Cu", "Cu", "Cu", "Cu", "Cu", "Cu", "Cu", "Cu", "Cu", "Cu", "Cu", "Cu", "Cu", "Cu", "Cu", "Cu", "Cu", "Cu", "Cu", "Cu", "Cu", "Cu", "Cu", "Cu", "Cu", "Cu", "Cu", "Cu", "Cu", "Cu", "Cu", "Cu", "Cu", "Cu", "Cu", "Cu", "Cu", "Cu", "Cu", "Cu", "Cu", "Cu", "Cu", "Cu", "Cu", "Cu", "Cu", "Cu", "Cu", "Cu", "Cu", "Cu", "Cu", "Cu", "Cu", "Cu", "Cu", "Cu", "Cu", "Cu", "Cu", "Cu", "Cu", "Cu", "Cu", "Cu", "Cu", "Cu", "Cu", "Cu", "Cu", "Nb", "Cu", "Cu", "Cu", "Cu", "Cu", "Cu", "Cu", "Cu", "Cu", "Cu", "Cu"], "cell": [[7.587539, 0.0, 0.0], [0.0, 7.587539, 0.0], [0.0, 2.402721, 19.598203]], "positions": [[5.654371, 9.423205, 15.093146], [6.962304, 3.928047, 15.820663], [5.696028, 6.109443, 16.385432], [6.951143, 8.191479, 16.892043], [5.691461, 2.677882, 17.565905], [6.961119, 4.812753, 18.136485], [5.691396, 6.927253, 18.730221], [6.955303, 9.005674, 19.325722], [0.630705, 1.133755, 0.321359], [1.893863, 3.244408, 0.912165], [0.630705, 5.333533, 1.505897], [1.894931, 7.454019, 2.092947], [0.630705, 1.978103, 2.695501], [1.89441, 4.067102, 3.31687], [0.630705, 6.172254, 3.850933], [1.895005, 0.732743, 4.469976], [6.961433, 7.424661, 14.394392], [6.928937, 3.132408, 13.462001], [5.752979, 5.238401, 14.140828], [0.630705, 6.781453, 12.297425], [6.988966, 8.894462, 11.916458], [0.630705, 3.597095, 11.407549], [6.96813, 5.580692, 10.545118], [0.630705, 7.697624, 10.014188], [6.952812, 2.297244, 9.626384], [0.630705, 4.343264, 8.83861], [6.953012, 6.411704, 8.160494], [0.630705, 1.052241, 7.795087], [6.94805, 3.041984, 7.208155], [1.895173, 4.926104, 5.727939], [0.630705, 7.003806, 6.114623], [0.630705, 2.785408, 5.107826], [0.630705, 9.438534, 15.138495], [1.886645, 3.928047, 15.820663], [0.630705, 6.112126, 16.283427], [1.897806, 8.191479, 16.892043], [0.630705, 2.675644, 17.56527], [1.887829, 4.812753, 18.136485], [0.630705, 6.91857, 18.695311], [1.893646, 9.005674, 19.325722], [3.156925, 1.136993, 0.328005], [4.424474, 3.248606, 0.930007], [3.159379, 5.338374, 1.519022], [4.424474, 7.456191, 2.096701], [3.159006, 1.979292, 2.700793], [4.424474, 4.069682, 3.32627], [3.159247, 6.175915, 3.861779], [4.424474, 0.733066, 4.470668], [1.887516, 7.424661, 14.394392], [1.920011, 3.132408, 13.462001], [0.630705, 5.161371, 13.996311], [3.117738, 6.689808, 12.327458], [1.859983, 8.894462, 11.916458], [3.154963, 3.599406, 11.395494], [1.880818, 5.580692, 10.545118], [3.164474, 7.704561, 10.082121], [1.896136, 2.297244, 9.626384], [3.165551, 4.347271, 8.849562], [1.895936, 6.411704, 8.160494], [3.159507, 1.044678, 7.827268], [1.900898, 3.041984, 7.208155], [4.424474, 4.928307, 5.736712], [3.161192, 7.013629, 6.12777], [3.15971, 2.787027, 5.106875], [3.194578, 9.423205, 15.093146], [4.424474, 3.974096, 15.875331], [3.152921, 6.109443, 16.385432], [4.424474, 8.190292, 16.915984], [3.157487, 2.677882, 17.565905], [4.424474, 4.816932, 18.176186], [3.157553, 6.927253, 18.730221], [4.424474, 9.012427, 19.33374], [5.692024, 1.136993, 0.328005], [6.955085, 3.244408, 0.912165], [5.68957, 5.338374, 1.519022], [6.954018, 7.454019, 2.092947], [5.689942, 1.979292, 2.700793], [6.954538, 4.067102, 3.31687], [5.689702, 6.175915, 3.861779], [6.953943, 0.732743, 4.469976], [4.424474, 7.322528, 14.463369], [4.424474, 3.396229, 13.534932], [3.09597, 5.238401, 14.140828], [5.73121, 6.689808, 12.327458], [4.424474, 8.90276, 12.24226], [5.693986, 3.599406, 11.395494], [4.424474, 5.582774, 10.568905], [5.684475, 7.704561, 10.082121], [4.424474, 2.275808, 9.661728], [5.683398, 4.347271, 8.849562], [4.424474, 6.421625, 8.178735], [5.689442, 1.044678, 7.827268], [4.424474, 3.035717, 7.210499], [6.953776, 4.926104, 5.727939], [5.687757, 7.013629, 6.12777], [5.689239, 2.787027, 5.106875]]}, "relaxed_by_dft_angstrom": {"symbols": ["Cu", "Cu", "Cu", "Cu", "Cu", "Cu", "Cu", "Cu", "Cu", "Cu", "Cu", "Cu", "Cu", "Cu", "Cu", "Cu", "Cu", "Cu", "Cu", "Cu", "Cu", "Cu", "Cu", "Cu", "Cu", "Cu", "Cu", "Cu", "Cu", "Cu", "Cu", "Cu", "Cu", "Cu", "Cu", "Cu", "Cu", "Cu", "Cu", "Cu", "Cu", "Cu", "Cu", "Cu", "Cu", "Cu", "Cu", "Cu", "Cu", "Cu", "Cu", "Cu", "Cu", "Cu", "Cu", "Cu", "Cu", "Cu", "Cu", "Cu", "Cu", "Cu", "Cu", "Cu", "Cu", "Cu", "Cu", "Cu", "Cu", "Cu", "Cu", "Cu", "Cu", "Cu", "Cu", "Cu", "Cu", "Cu", "Cu", "Cu", "Cu", "Cu", "Cu", "Cu", "Nb", "Cu", "Cu", "Cu", "Cu", "Cu", "Cu", "Cu", "Cu", "Cu", "Cu", "Cu"], "cell": [[7.587539, 0.0, 0.0], [0.0, 7.587539, 0.0], [0.0, 2.402721, 19.598203]], "positions": [[5.652093, 9.431191, 15.09952], [6.960684, 3.928821, 15.816368], [5.696462, 6.110103, 16.382909], [6.9519, 8.194465, 16.892021], [5.691952, 2.680611, 17.564633], [6.961873, 4.81632, 18.13504], [5.691363, 6.929644, 18.726944], [6.955462, 9.008465, 19.326561], [0.630705, 1.134032, 0.315144], [1.894768, 3.244664, 0.911952], [0.630705, 5.333048, 1.503358], [1.894725, 7.454498, 2.093479], [0.630705, 1.975765, 2.691462], [1.893537, 4.067224, 3.314357], [0.630705, 6.171949, 3.848926], [1.894525, 0.727572, 4.46749], [6.960535, 7.428692, 14.401616], [6.926787, 3.128259, 13.455433], [5.755208, 5.242944, 14.139505], [0.630705, 6.786003, 12.298363], [6.991173, 8.901077, 11.887304], [0.630705, 3.593704, 11.394301], [6.966961, 5.579534, 10.55188], [0.630705, 7.696241, 10.010411], [6.955309, 2.291545, 9.613026], [0.630705, 4.343694, 8.843297], [6.952267, 6.408992, 8.170145], [0.630705, 1.04546, 7.788016], [6.94916, 3.041107, 7.207862], [1.894521, 4.921528, 5.71665], [0.630705, 6.992029, 6.116538], [0.630705, 2.783858, 5.101185], [0.630705, 9.445048, 15.137733], [1.888265, 3.928821, 15.816368], [0.630705, 6.11104, 16.277219], [1.897049, 8.194465, 16.892021], [0.630705, 2.678063, 17.559563], [1.887075, 4.81632, 18.13504], [0.630705, 6.920103, 18.694976], [1.893487, 9.008465, 19.326561], [3.155905, 1.138011, 0.32692], [4.424474, 3.249524, 0.930056], [3.159473, 5.339348, 1.518382], [4.424474, 7.457582, 2.097336], [3.158945, 1.9777, 2.703181], [4.424474, 4.070719, 3.324193], [3.159507, 6.177107, 3.866851], [4.424474, 0.728631, 4.47083], [1.888414, 7.428692, 14.401616], [1.922162, 3.128259, 13.455433], [0.630705, 5.162985, 13.996048], [3.109141, 6.697058, 12.33146], [1.857776, 8.901077, 11.887304], [3.152695, 3.591127, 11.384673], [1.881988, 5.579534, 10.55188], [3.166576, 7.699151, 10.088777], [1.89364, 2.291545, 9.613026], [3.166765, 4.341505, 8.858166], [1.896681, 6.408992, 8.170145], [3.161593, 1.039756, 7.839576], [1.899789, 3.041107, 7.207862], [4.424474, 4.923243, 5.728422], [3.161619, 7.010827, 6.135653], [3.160446, 2.78912, 5.102553], [3.196855, 9.431191, 15.09952], [4.424474, 3.982847, 15.874844], [3.152487, 6.110103, 16.382909], [4.424474, 8.19221, 16.916942], [3.156997, 2.680611, 17.564633], [4.424474, 4.817928, 18.178318], [3.157586, 6.929644, 18.726944], [4.424474, 9.014883, 19.333407], [5.693044, 1.138011, 0.32692], [6.954181, 3.244664, 0.911952], [5.689476, 5.339348, 1.518382], [6.954223, 7.454498, 2.093479], [5.690003, 1.9777, 2.703181], [6.955412, 4.067224, 3.314357], [5.689442, 6.177107, 3.866851], [6.954423, 0.727572, 4.46749], [4.424474, 7.318957, 14.478201], [4.424474, 3.414692, 13.540251], [3.093741, 5.242944, 14.139505], [5.739808, 6.697058, 12.33146], [4.424474, 8.90796, 12.286091], [5.696254, 3.591127, 11.384673], [4.424474, 5.574455, 10.581591], [5.682372, 7.699151, 10.088777], [4.424474, 2.271531, 9.662928], [5.682184, 4.341505, 8.858166], [4.424474, 6.423247, 8.193679], [5.687355, 1.039756, 7.839576], [4.424474, 3.031705, 7.213419], [6.954428, 4.921528, 5.71665], [5.68733, 7.010827, 6.135653], [5.688502, 2.78912, 5.102553]]}}, {"cell": "Σ9(221) tilt boundary with one Nb", "site": "in place of one Cu, 0.2 Å from site 6, with like sites only 2.53 Å apart, 13 neighbours at 2.55–3.13 Å and the next at 3.69", "energy_from_the_grain_eV": -0.188, "dft_version": "0.2.0", "k_mesh": [4, 4, 2], "energy_eV": -634523.7565140871, "stress_GPa": [[-0.054, -0.0, -0.0], [-0.0, -0.8401, 0.3397], [-0.0, 0.3397, -1.5064]], "total_site_moment_bohr_magnetons": 0.0, "start_made_by": "relaxation in the learned potential PET-OMat", "start_angstrom": {"symbols": ["Cu", "Cu", "Cu", "Cu", "Cu", "Cu", "Cu", "Cu", "Cu", "Cu", "Cu", "Cu", "Cu", "Cu", "Cu", "Cu", "Cu", "Cu", "Cu", "Cu", "Cu", "Cu", "Cu", "Cu", "Cu", "Cu", "Cu", "Cu", "Cu", "Cu", "Cu", "Cu", "Cu", "Cu", "Cu", "Cu", "Cu", "Cu", "Cu", "Cu", "Cu", "Cu", "Cu", "Cu", "Cu", "Cu", "Cu", "Cu", "Cu", "Cu", "Cu", "Cu", "Cu", "Cu", "Cu", "Cu", "Cu", "Cu", "Cu", "Cu", "Cu", "Cu", "Cu", "Cu", "Cu", "Cu", "Cu", "Cu", "Cu", "Cu", "Cu", "Cu", "Cu", "Cu", "Cu", "Cu", "Cu", "Cu", "Cu", "Cu", "Cu", "Cu", "Cu", "Cu", "Cu", "Nb", "Cu", "Cu", "Cu", "Cu", "Cu", "Cu", "Cu", "Cu", "Cu", "Cu"], "cell": [[7.587539, 0.0, 0.0], [0.0, 7.587539, 0.0], [0.0, 2.402721, 19.598203]], "positions": [[5.689064, 9.323432, 15.214767], [6.959381, 3.893077, 15.82819], [5.689064, 6.034776, 16.327143], [6.955554, 8.094541, 16.956016], [5.689064, 2.623362, 17.576919], [6.953804, 4.764323, 18.134549], [5.689064, 6.854796, 18.740802], [6.954603, 8.953589, 19.339167], [0.631133, 1.097018, 0.318097], [1.895295, 3.194514, 0.925165], [0.631162, 5.288265, 1.521141], [1.895295, 7.425818, 2.085368], [0.630625, 1.946565, 2.708323], [1.895295, 4.025512, 3.333527], [0.630092, 6.159567, 3.838747], [1.895295, 0.71457, 4.467031], [6.951873, 7.302514, 14.466255], [6.988366, 3.002788, 13.582227], [5.689064, 5.102867, 14.00115], [0.638228, 6.915201, 12.354808], [6.951835, 8.970616, 11.864426], [0.660325, 3.675706, 11.468077], [7.000634, 5.78803, 10.569073], [0.653858, 7.833052, 9.993343], [6.954442, 2.394414, 9.590532], [0.626852, 4.470417, 8.920111], [6.958805, 6.540722, 8.168837], [0.638677, 1.149425, 7.715715], [6.957387, 3.1832, 7.246341], [1.895295, 4.937254, 5.673447], [0.63608, 7.002326, 6.117458], [0.631377, 2.751644, 5.159462], [0.648737, 9.313915, 15.226659], [1.895295, 3.896633, 15.797935], [0.629339, 6.023746, 16.296905], [1.895295, 8.078202, 16.971764], [0.633352, 2.624838, 17.575399], [1.895295, 4.763033, 18.124965], [0.627821, 6.846594, 18.735172], [1.895295, 8.953354, 19.339341], [3.159456, 1.097018, 0.318097], [4.425193, 3.193717, 0.927915], [3.159428, 5.288265, 1.521141], [4.424217, 7.425713, 2.083636], [3.159965, 1.946565, 2.708323], [4.424638, 4.025207, 3.333962], [3.160497, 6.159567, 3.838747], [4.423581, 0.711686, 4.464567], [1.895295, 7.289354, 14.468677], [1.895295, 3.03183, 13.538334], [0.621662, 5.119731, 13.919761], [3.152362, 6.915201, 12.354808], [1.895295, 8.981091, 11.859111], [3.130264, 3.675706, 11.468077], [1.895295, 5.704865, 10.634713], [3.136732, 7.833052, 9.993343], [1.895295, 2.41072, 9.595805], [3.163738, 4.470417, 8.920111], [1.895295, 6.504737, 8.183589], [3.151913, 1.149425, 7.715715], [1.895295, 3.19152, 7.254449], [4.425774, 4.942158, 5.678497], [3.15451, 7.002326, 6.117458], [3.159212, 2.751644, 5.159462], [3.141853, 9.313915, 15.226659], [4.418747, 3.893077, 15.82819], [3.16125, 6.023746, 16.296905], [4.422575, 8.094541, 16.956016], [3.157237, 2.624838, 17.575399], [4.424324, 4.764323, 18.134549], [3.162769, 6.846594, 18.735172], [4.423526, 8.953589, 19.339167], [5.689064, 1.095944, 0.319171], [6.952935, 3.193717, 0.927915], [5.689064, 5.289754, 1.524477], [6.953912, 7.425713, 2.083636], [5.689064, 1.946454, 2.710694], [6.95349, 4.025207, 3.333962], [5.689064, 6.160739, 3.839022], [6.954547, 0.711686, 4.464567], [4.426256, 7.302514, 14.466255], [4.389763, 3.002788, 13.582227], [3.168927, 5.119731, 13.919761], [5.689064, 6.845963, 12.351206], [4.426294, 8.970616, 11.864426], [5.689064, 3.804387, 11.510671], [4.377494, 5.78803, 10.569073], [5.689064, 7.82703, 10.005942], [4.423686, 2.394414, 9.590532], [5.689064, 4.502239, 8.877302], [4.419324, 6.540722, 8.168837], [5.689064, 1.151346, 7.713473], [4.420741, 3.1832, 7.246341], [6.952355, 4.942158, 5.678497], [5.689064, 7.003369, 6.115841], [5.689064, 2.751024, 5.160297]]}, "relaxed_by_dft_angstrom": {"symbols": ["Cu", "Cu", "Cu", "Cu", "Cu", "Cu", "Cu", "Cu", "Cu", "Cu", "Cu", "Cu", "Cu", "Cu", "Cu", "Cu", "Cu", "Cu", "Cu", "Cu", "Cu", "Cu", "Cu", "Cu", "Cu", "Cu", "Cu", "Cu", "Cu", "Cu", "Cu", "Cu", "Cu", "Cu", "Cu", "Cu", "Cu", "Cu", "Cu", "Cu", "Cu", "Cu", "Cu", "Cu", "Cu", "Cu", "Cu", "Cu", "Cu", "Cu", "Cu", "Cu", "Cu", "Cu", "Cu", "Cu", "Cu", "Cu", "Cu", "Cu", "Cu", "Cu", "Cu", "Cu", "Cu", "Cu", "Cu", "Cu", "Cu", "Cu", "Cu", "Cu", "Cu", "Cu", "Cu", "Cu", "Cu", "Cu", "Cu", "Cu", "Cu", "Cu", "Cu", "Cu", "Cu", "Nb", "Cu", "Cu", "Cu", "Cu", "Cu", "Cu", "Cu", "Cu", "Cu", "Cu"], "cell": [[7.587539, 0.0, 0.0], [0.0, 7.587539, 0.0], [0.0, 2.402721, 19.598203]], "positions": [[5.689064, 9.324928, 15.219209], [6.959545, 3.892719, 15.827026], [5.689064, 6.038404, 16.330255], [6.957155, 8.098139, 16.955426], [5.689064, 2.624376, 17.575489], [6.951856, 4.767217, 18.134208], [5.689064, 6.860561, 18.741277], [6.955407, 8.955838, 19.340342], [0.629471, 1.09719, 0.317201], [1.895295, 3.19463, 0.929058], [0.633049, 5.286453, 1.516264], [1.895295, 7.426709, 2.08616], [0.630178, 1.945698, 2.709024], [1.895295, 4.025371, 3.335825], [0.630412, 6.158078, 3.8383], [1.895295, 0.709209, 4.466809], [6.952403, 7.299462, 14.473929], [6.990075, 3.001631, 13.587277], [5.689064, 5.11044, 14.012379], [0.636411, 6.9158, 12.355045], [6.955461, 8.979927, 11.858301], [0.662799, 3.664506, 11.452959], [7.000517, 5.78777, 10.560627], [0.650915, 7.834076, 9.998968], [6.95073, 2.397346, 9.587995], [0.628892, 4.466419, 8.919922], [6.954973, 6.542433, 8.172519], [0.636413, 1.141201, 7.724431], [6.958327, 3.180583, 7.243719], [1.895295, 4.929912, 5.669987], [0.637259, 6.994841, 6.120086], [0.629489, 2.752925, 5.153501], [0.651251, 9.314564, 15.228223], [1.895295, 3.896783, 15.797004], [0.629461, 6.022756, 16.297992], [1.895295, 8.07928, 16.973971], [0.632641, 2.627009, 17.572359], [1.895295, 4.766137, 18.12854], [0.627082, 6.846347, 18.73299], [1.895295, 8.95601, 19.338484], [3.161119, 1.09719, 0.317201], [4.42785, 3.192175, 0.926984], [3.15754, 5.286453, 1.516264], [4.423997, 7.424462, 2.084937], [3.160412, 1.945698, 2.709024], [4.424457, 4.026814, 3.328077], [3.160177, 6.158078, 3.8383], [4.422272, 0.706845, 4.461819], [1.895295, 7.283962, 14.474535], [1.895295, 3.044091, 13.534151], [0.618845, 5.122209, 13.925601], [3.154178, 6.9158, 12.355045], [1.895295, 8.981485, 11.855549], [3.127791, 3.664506, 11.452959], [1.895295, 5.702908, 10.637762], [3.139674, 7.834076, 9.998968], [1.895295, 2.403869, 9.590576], [3.161697, 4.466419, 8.919922], [1.895295, 6.508166, 8.196791], [3.154176, 1.141201, 7.724431], [1.895295, 3.178916, 7.252375], [4.427461, 4.938461, 5.670128], [3.15333, 6.994841, 6.120086], [3.1611, 2.752925, 5.153501], [3.139338, 9.314564, 15.228223], [4.418583, 3.892719, 15.827026], [3.161129, 6.022756, 16.297992], [4.420973, 8.098139, 16.955426], [3.157949, 2.627009, 17.572359], [4.426272, 4.767217, 18.134208], [3.163508, 6.846347, 18.73299], [4.422721, 8.955838, 19.340342], [5.689064, 1.094332, 0.318584], [6.950279, 3.192175, 0.926984], [5.689064, 5.290022, 1.525382], [6.954132, 7.424462, 2.084937], [5.689064, 1.942206, 2.712543], [6.953672, 4.026814, 3.328077], [5.689064, 6.162214, 3.84191], [6.955857, 0.706845, 4.461819], [4.425725, 7.299462, 14.473929], [4.388053, 3.001631, 13.587277], [3.171744, 5.122209, 13.925601], [5.689064, 6.85784, 12.348772], [4.422668, 8.979927, 11.858301], [5.689064, 3.831406, 11.537309], [4.377611, 5.78777, 10.560627], [5.689064, 7.829077, 10.008056], [4.427399, 2.397346, 9.587995], [5.689064, 4.499905, 8.866839], [4.423156, 6.542433, 8.172519], [5.689064, 1.153103, 7.722993], [4.419802, 3.180583, 7.243719], [6.950667, 4.938461, 5.670128], [5.689064, 7.003621, 6.118564], [5.689064, 2.755438, 5.149338]]}}, {"cell": "clean Σ5(100) twist boundary", "dft_version": "0.2.0", "k_mesh": [4, 4, 2], "energy_eV": -663116.5369925527, "stress_GPa": [[1.9178, -0.0, -0.0], [-0.0, 1.9178, -0.0], [-0.0, -0.0, 0.3681]], "total_site_moment_bohr_magnetons": 0.0, "start_made_by": "relaxation in the learned potential PET-OMat", "start_angstrom": {"symbols": ["Cu", "Cu", "Cu", "Cu", "Cu", "Cu", "Cu", "Cu", "Cu", "Cu", "Cu", "Cu", "Cu", "Cu", "Cu", "Cu", "Cu", "Cu", "Cu", "Cu", "Cu", "Cu", "Cu", "Cu", "Cu", "Cu", "Cu", "Cu", "Cu", "Cu", "Cu", "Cu", "Cu", "Cu", "Cu", "Cu", "Cu", "Cu", "Cu", "Cu", "Cu", "Cu", "Cu", "Cu", "Cu", "Cu", "Cu", "Cu", "Cu", "Cu", "Cu", "Cu", "Cu", "Cu", "Cu", "Cu", "Cu", "Cu", "Cu", "Cu", "Cu", "Cu", "Cu", "Cu", "Cu", "Cu", "Cu", "Cu", "Cu", "Cu", "Cu", "Cu", "Cu", "Cu", "Cu", "Cu", "Cu", "Cu", "Cu", "Cu", "Cu", "Cu", "Cu", "Cu", "Cu", "Cu", "Cu", "Cu", "Cu", "Cu", "Cu", "Cu", "Cu", "Cu", "Cu", "Cu", "Cu", "Cu", "Cu", "Cu"], "cell": [[7.587539, -2.52918, 0.0], [2.52918, 7.587539, 0.0], [0.0, 0.0, 18.470154]], "positions": [[7.261656, 2.404228, 14.941692], [2.287667, 2.34322, 14.941692], [2.275986, 4.945088, 14.718425], [9.851844, 5.017777, 14.941692], [7.407034, -0.10159, 14.941692], [8.618643, 3.662441, 16.676034], [3.520868, 3.698556, 16.676034], [6.051698, 1.131611, 16.676034], [1.011396, 1.151319, 16.74681], [8.616992, 1.171027, 16.676034], [9.851674, 4.936952, 0.010568], [7.326209, -0.10142, 0.010568], [7.342481, 2.404058, 0.010568], [2.287837, 2.424045, 0.010568], [2.275986, 4.945088, 0.010568], [1.011396, 1.151319, 1.74448], [8.616992, 1.171027, 1.815255], [8.618643, 3.662441, 1.815255], [3.520868, 3.698556, 1.815255], [6.051698, 1.131611, 1.815255], [2.287667, 2.34322, 3.549598], [2.275986, 4.945088, 3.772865], [4.793484, 2.488598, 3.549598], [7.407034, -0.10159, 3.549598], [7.261656, 2.404228, 3.549598], [8.144241, 2.110033, 12.784675], [2.581862, 3.225805, 12.784675], [9.557648, 4.135192, 12.784675], [6.524449, 0.192605, 12.784675], [1.011396, 1.151319, 13.007942], [2.275986, 4.945088, 10.979556], [4.32593, 3.430202, 11.050332], [6.320052, 1.936674, 11.050332], [8.348638, 0.365964, 11.050332], [7.81358, 3.930795, 11.050332], [6.58921, 0.144246, 9.245645], [1.011396, 1.151319, 9.245645], [8.07948, 2.158392, 9.245645], [2.533503, 3.161043, 9.245645], [9.606008, 4.199954, 9.245645], [8.348638, 0.365964, 7.440958], [2.755221, 1.401616, 7.440958], [2.275986, 4.945088, 7.511734], [4.32593, 3.430202, 7.440958], [6.320052, 1.936674, 7.440958], [2.581862, 3.225805, 5.706615], [9.557648, 4.135192, 5.706615], [6.524449, 0.192605, 5.706615], [1.011396, 1.151319, 5.483348], [8.144241, 2.110033, 5.706615], [2.203297, -0.124952, 14.941692], [7.346026, 4.872399, 14.941692], [4.805165, -0.113271, 14.718425], [4.793484, 2.488598, 14.941692], [4.877854, 4.956769, 14.941692], [3.560284, 1.133261, 16.676034], [6.050047, -1.359803, 16.676034], [3.522518, 6.18997, 16.676034], [6.069755, 3.680498, 16.74681], [6.087813, 6.229386, 16.676034], [4.793315, 2.407773, 0.010568], [4.797029, 4.956939, 0.010568], [2.284122, -0.125121, 0.010568], [7.346196, 4.953224, 0.010568], [4.805165, -0.113271, 0.010568], [6.069755, 3.680498, 1.74448], [6.087813, 6.229386, 1.815255], [3.560284, 1.133261, 1.815255], [6.050047, -1.359803, 1.815255], [3.522518, 6.18997, 1.815255], [7.346026, 4.872399, 3.549598], [4.805165, -0.113271, 3.772865], [9.851844, 5.017777, 3.549598], [4.877854, 4.956769, 3.549598], [2.203297, -0.124952, 3.549598], [3.085882, -0.419147, 12.784675], [7.640221, 5.754985, 12.784675], [4.499289, 1.606012, 12.784675], [3.995269, 5.250964, 12.784675], [6.069755, 3.680498, 13.007942], [4.805165, -0.113271, 10.979556], [6.85511, -1.628157, 11.050332], [3.790872, 6.995033, 11.050332], [5.819459, 5.424323, 11.050332], [2.755221, 1.401616, 11.050332], [4.060031, 5.202605, 9.245645], [6.069755, 3.680498, 9.245645], [3.021121, -0.370788, 9.245645], [7.591862, 5.690223, 9.245645], [4.547649, 1.670774, 9.245645], [5.819459, 5.424323, 7.440958], [7.81358, 3.930795, 7.440958], [4.805165, -0.113271, 7.511734], [6.85511, -1.628157, 7.440958], [3.790872, 6.995033, 7.440958], [7.640221, 5.754985, 5.706615], [4.499289, 1.606012, 5.706615], [3.995269, 5.250964, 5.706615], [6.069755, 3.680498, 5.483348], [3.085882, -0.419147, 5.706615]]}, "relaxed_by_dft_angstrom": {"symbols": ["Cu", "Cu", "Cu", "Cu", "Cu", "Cu", "Cu", "Cu", "Cu", "Cu", "Cu", "Cu", "Cu", "Cu", "Cu", "Cu", "Cu", "Cu", "Cu", "Cu", "Cu", "Cu", "Cu", "Cu", "Cu", "Cu", "Cu", "Cu", "Cu", "Cu", "Cu", "Cu", "Cu", "Cu", "Cu", "Cu", "Cu", "Cu", "Cu", "Cu", "Cu", "Cu", "Cu", "Cu", "Cu", "Cu", "Cu", "Cu", "Cu", "Cu", "Cu", "Cu", "Cu", "Cu", "Cu", "Cu", "Cu", "Cu", "Cu", "Cu", "Cu", "Cu", "Cu", "Cu", "Cu", "Cu", "Cu", "Cu", "Cu", "Cu", "Cu", "Cu", "Cu", "Cu", "Cu", "Cu", "Cu", "Cu", "Cu", "Cu", "Cu", "Cu", "Cu", "Cu", "Cu", "Cu", "Cu", "Cu", "Cu", "Cu", "Cu", "Cu", "Cu", "Cu", "Cu", "Cu", "Cu", "Cu", "Cu", "Cu"], "cell": [[7.587539, -2.52918, 0.0], [2.52918, 7.587539, 0.0], [0.0, 0.0, 18.470154]], "positions": [[7.261656, 2.404228, 14.941692], [2.287667, 2.34322, 14.941692], [2.275986, 4.945088, 14.718425], [9.851844, 5.017777, 14.941692], [7.407034, -0.10159, 14.941692], [8.618643, 3.662441, 16.676035], [3.520868, 3.698556, 16.676035], [6.051698, 1.131611, 16.676035], [1.011396, 1.151319, 16.74681], [8.616992, 1.171027, 16.676035], [9.851674, 4.936952, 0.010568], [7.326209, -0.10142, 0.010568], [7.342481, 2.404058, 0.010568], [2.287836, 2.424045, 0.010568], [2.275986, 4.945088, 0.010568], [1.011396, 1.151319, 1.744479], [8.616992, 1.171027, 1.815255], [8.618643, 3.662441, 1.815255], [3.520868, 3.698556, 1.815255], [6.051698, 1.131611, 1.815255], [2.287667, 2.34322, 3.549598], [2.275986, 4.945088, 3.772865], [4.793484, 2.488598, 3.549598], [7.407034, -0.10159, 3.549598], [7.261656, 2.404228, 3.549598], [8.144241, 2.110032, 12.784675], [2.581862, 3.225805, 12.784675], [9.557649, 4.135192, 12.784675], [6.524449, 0.192605, 12.784675], [1.011396, 1.151319, 13.007942], [2.275986, 4.945088, 10.979556], [4.32593, 3.430202, 11.050332], [6.320052, 1.936674, 11.050332], [8.348638, 0.365964, 11.050332], [7.81358, 3.930795, 11.050332], [6.58921, 0.144246, 9.245645], [1.011396, 1.151319, 9.245645], [8.07948, 2.158392, 9.245645], [2.533503, 3.161043, 9.245645], [9.606008, 4.199954, 9.245645], [8.348638, 0.365964, 7.440958], [2.755221, 1.401616, 7.440958], [2.275986, 4.945088, 7.511733], [4.32593, 3.430202, 7.440958], [6.320052, 1.936674, 7.440958], [2.581862, 3.225805, 5.706615], [9.557649, 4.135192, 5.706615], [6.524449, 0.192605, 5.706615], [1.011396, 1.151319, 5.483348], [8.144241, 2.110032, 5.706615], [2.203297, -0.124952, 14.941692], [7.346026, 4.872399, 14.941692], [4.805165, -0.113271, 14.718425], [4.793484, 2.488598, 14.941692], [4.877854, 4.956769, 14.941692], [3.560283, 1.133261, 16.676035], [6.050047, -1.359803, 16.676035], [3.522518, 6.18997, 16.676035], [6.069755, 3.680498, 16.74681], [6.087813, 6.229386, 16.676035], [4.793315, 2.407773, 0.010568], [4.797029, 4.956939, 0.010568], [2.284122, -0.125122, 0.010568], [7.346196, 4.953224, 0.010568], [4.805165, -0.113271, 0.010568], [6.069755, 3.680498, 1.744479], [6.087813, 6.229386, 1.815255], [3.560283, 1.133261, 1.815255], [6.050047, -1.359803, 1.815255], [3.522518, 6.18997, 1.815255], [7.346026, 4.872399, 3.549598], [4.805165, -0.113271, 3.772865], [9.851844, 5.017777, 3.549598], [4.877854, 4.956769, 3.549598], [2.203297, -0.124952, 3.549598], [3.085882, -0.419147, 12.784675], [7.640221, 5.754985, 12.784675], [4.499289, 1.606012, 12.784675], [3.995269, 5.250964, 12.784675], [6.069755, 3.680498, 13.007942], [4.805165, -0.113271, 10.979556], [6.85511, -1.628158, 11.050332], [3.790872, 6.995033, 11.050332], [5.819459, 5.424323, 11.050332], [2.755221, 1.401616, 11.050332], [4.060031, 5.202605, 9.245645], [6.069755, 3.680498, 9.245645], [3.02112, -0.370788, 9.245645], [7.591862, 5.690223, 9.245645], [4.547648, 1.670774, 9.245645], [5.819459, 5.424323, 7.440958], [7.81358, 3.930795, 7.440958], [4.805165, -0.113271, 7.511733], [6.85511, -1.628158, 7.440958], [3.790872, 6.995033, 7.440958], [7.640221, 5.754985, 5.706615], [4.499289, 1.606012, 5.706615], [3.995269, 5.250964, 5.706615], [6.069755, 3.680498, 5.483348], [3.085882, -0.419147, 5.706615]]}}, {"cell": "Σ5(100) twist boundary with one Nb", "site": "in place of one Cu, 0.0 Å from site 2, 12 neighbours at 2.65–2.70 Å and the next at 3.48", "energy_from_the_grain_eV": -0.601, "dft_version": "0.2.0", "k_mesh": [4, 4, 2], "energy_eV": -661048.3285723835, "stress_GPa": [[1.1353, 0.0, -0.0], [0.0, 1.1353, -0.0], [-0.0, -0.0, -0.495]], "total_site_moment_bohr_magnetons": 0.0, "start_made_by": "relaxation in the learned potential PET-OMat", "start_angstrom": {"symbols": ["Cu", "Cu", "Cu", "Cu", "Cu", "Cu", "Cu", "Cu", "Cu", "Cu", "Cu", "Cu", "Cu", "Cu", "Cu", "Cu", "Cu", "Cu", "Cu", "Cu", "Cu", "Nb", "Cu", "Cu", "Cu", "Cu", "Cu", "Cu", "Cu", "Cu", "Cu", "Cu", "Cu", "Cu", "Cu", "Cu", "Cu", "Cu", "Cu", "Cu", "Cu", "Cu", "Cu", "Cu", "Cu", "Cu", "Cu", "Cu", "Cu", "Cu", "Cu", "Cu", "Cu", "Cu", "Cu", "Cu", "Cu", "Cu", "Cu", "Cu", "Cu", "Cu", "Cu", "Cu", "Cu", "Cu", "Cu", "Cu", "Cu", "Cu", "Cu", "Cu", "Cu", "Cu", "Cu", "Cu", "Cu", "Cu", "Cu", "Cu", "Cu", "Cu", "Cu", "Cu", "Cu", "Cu", "Cu", "Cu", "Cu", "Cu", "Cu", "Cu", "Cu", "Cu", "Cu", "Cu", "Cu", "Cu", "Cu", "Cu"], "cell": [[7.587539, -2.52918, 0.0], [2.52918, 7.587539, 0.0], [0.0, 0.0, 18.470154]], "positions": [[7.263173, 2.40661, 14.939644], [2.28947, 2.347488, 14.939644], [2.276703, 4.948557, 14.722387], [9.851475, 5.020446, 14.939644], [7.412873, -0.098793, 14.93521], [8.620334, 3.666771, 16.673265], [3.520611, 3.701163, 16.673265], [6.05279, 1.130451, 16.658036], [1.012113, 1.154788, 16.734795], [8.616848, 1.175469, 16.673265], [9.854618, 4.95117, -0.008458], [7.316635, -0.100405, -0.012177], [7.332449, 2.409753, -0.008458], [2.286327, 2.416764, -0.008458], [2.276703, 4.948557, 0.004646], [1.012113, 1.154788, 1.734384], [8.597691, 1.164017, 1.778374], [8.608881, 3.685928, 1.778374], [3.532064, 3.682007, 1.778374], [6.033414, 1.143061, 1.807791], [2.274336, 2.277706, 3.559654], [2.276703, 4.948557, 3.789763], [4.731296, 2.50009, 3.561471], [7.415774, -0.035216, 3.561471], [7.19339, 2.421744, 3.559654], [8.147221, 2.113799, 12.788936], [2.582281, 3.231536, 12.788936], [9.558663, 4.136398, 12.788936], [6.524125, 0.200616, 12.788102], [1.012113, 1.154788, 13.010911], [2.276703, 4.948557, 10.985423], [4.323236, 3.434731, 11.05971], [6.321347, 1.946336, 11.064131], [8.350416, 0.372844, 11.05971], [7.817709, 3.933203, 11.05971], [6.588736, 0.155423, 9.274485], [1.012113, 1.154788, 9.265884], [8.084677, 2.162831, 9.252572], [2.533249, 3.168992, 9.252572], [9.607695, 4.198942, 9.252572], [8.343445, 0.363621, 7.465458], [2.764174, 1.389744, 7.4809], [2.276703, 4.948557, 7.498826], [4.332459, 3.42776, 7.465458], [6.305429, 1.931906, 7.4809], [2.572228, 3.180229, 5.747492], [9.568716, 4.187705, 5.747492], [6.520718, 0.184118, 5.725902], [1.012113, 1.154788, 5.510193], [8.095914, 2.123852, 5.747492], [2.198892, -0.120812, 14.93521], [7.346072, 4.870747, 14.93521], [4.805882, -0.109802, 14.711937], [4.794873, 2.497188, 14.93521], [4.877772, 4.961324, 14.939644], [3.565629, 1.137106, 16.658036], [6.046136, -1.35671, 16.658036], [3.524097, 6.192465, 16.673265], [6.070472, 3.683967, 16.734795], [6.088155, 6.237483, 16.658036], [4.796485, 2.400951, -0.012177], [4.808496, 4.958182, -0.008458], [2.29513, -0.1192, -0.012177], [7.34446, 4.966984, -0.012177], [4.805882, -0.109802, -0.005062], [6.070472, 3.683967, 1.734384], [6.107531, 6.224873, 1.807791], [3.553019, 1.117729, 1.807791], [6.058746, -1.337334, 1.807791], [3.543253, 6.203918, 1.778374], [7.409649, 4.867845, 3.561471], [4.805882, -0.109802, 3.775013], [9.866609, 5.090229, 3.559654], [4.947555, 4.94619, 3.559654], [2.195991, -0.184389, 3.561471], [3.08764, -0.42022, 12.788102], [7.64548, 5.759494, 12.788102], [4.495464, 1.60844, 12.788102], [3.993724, 5.254136, 12.788936], [6.070472, 3.683967, 13.010911], [4.805882, -0.109802, 10.99283], [6.86202, -1.625266, 11.064131], [3.790529, 6.99509, 11.05971], [5.819598, 5.421599, 11.064131], [2.749744, 1.405662, 11.064131], [4.056268, 5.205104, 9.252572], [6.070472, 3.683967, 9.265884], [3.023029, -0.375027, 9.274485], [7.600288, 5.694883, 9.274485], [4.540657, 1.673051, 9.274485], [5.835516, 5.436028, 7.4809], [7.808486, 3.940174, 7.465458], [4.805882, -0.109802, 7.537838], [6.847591, -1.609348, 7.4809], [3.7975, 7.004313, 7.465458], [7.628982, 5.762901, 5.725902], [4.511962, 1.605034, 5.725902], [4.045031, 5.244083, 5.747492], [6.070472, 3.683967, 5.510193], [3.091047, -0.403722, 5.725902]]}, "relaxed_by_dft_angstrom": {"symbols": ["Cu", "Cu", "Cu", "Cu", "Cu", "Cu", "Cu", "Cu", "Cu", "Cu", "Cu", "Cu", "Cu", "Cu", "Cu", "Cu", "Cu", "Cu", "Cu", "Cu", "Cu", "Nb", "Cu", "Cu", "Cu", "Cu", "Cu", "Cu", "Cu", "Cu", "Cu", "Cu", "Cu", "Cu", "Cu", "Cu", "Cu", "Cu", "Cu", "Cu", "Cu", "Cu", "Cu", "Cu", "Cu", "Cu", "Cu", "Cu", "Cu", "Cu", "Cu", "Cu", "Cu", "Cu", "Cu", "Cu", "Cu", "Cu", "Cu", "Cu", "Cu", "Cu", "Cu", "Cu", "Cu", "Cu", "Cu", "Cu", "Cu", "Cu", "Cu", "Cu", "Cu", "Cu", "Cu", "Cu", "Cu", "Cu", "Cu", "Cu", "Cu", "Cu", "Cu", "Cu", "Cu", "Cu", "Cu", "Cu", "Cu", "Cu", "Cu", "Cu", "Cu", "Cu", "Cu", "Cu", "Cu", "Cu", "Cu", "Cu"], "cell": [[7.587539, -2.52918, 0.0], [2.52918, 7.587539, 0.0], [0.0, 0.0, 18.470154]], "positions": [[7.263672, 2.407631, 14.94124], [2.288449, 2.347987, 14.94124], [2.276703, 4.948557, 14.723042], [9.852496, 5.019947, 14.94124], [7.410827, -0.099127, 14.933807], [8.618866, 3.667491, 16.671087], [3.522079, 3.700444, 16.671087], [6.052728, 1.131275, 16.657042], [1.012113, 1.154788, 16.737447], [8.616128, 1.174001, 16.671087], [9.851163, 4.949116, -0.009257], [7.315459, -0.09985, -0.014021], [7.334504, 2.406298, -0.009257], [2.289782, 2.418819, -0.009257], [2.276703, 4.948557, -0.004566], [1.012113, 1.154788, 1.729221], [8.60128, 1.162471, 1.774735], [8.607335, 3.682339, 1.774735], [3.533609, 3.685595, 1.774735], [6.03196, 1.145226, 1.807203], [2.273683, 2.275, 3.559514], [2.276703, 4.948557, 3.807528], [4.72966, 2.498993, 3.558568], [7.414678, -0.03358, 3.558568], [7.190684, 2.422397, 3.559514], [8.145696, 2.111999, 12.789305], [2.584082, 3.230011, 12.789305], [9.556863, 4.137923, 12.789305], [6.525038, 0.196273, 12.786528], [1.012113, 1.154788, 13.00945], [2.276703, 4.948557, 10.98614], [4.323146, 3.436941, 11.058556], [6.318801, 1.944745, 11.064934], [8.352626, 0.372934, 11.058556], [7.817799, 3.930993, 11.058556], [6.589323, 0.159309, 9.274328], [1.012113, 1.154788, 9.266221], [8.083295, 2.160759, 9.254487], [2.535321, 3.16761, 9.254487], [9.605623, 4.200324, 9.254487], [8.343481, 0.363576, 7.467463], [2.764974, 1.383957, 7.4828], [2.276703, 4.948557, 7.505817], [4.332505, 3.427796, 7.467463], [6.299642, 1.931107, 7.4828], [2.570883, 3.175559, 5.757184], [9.570062, 4.192376, 5.757184], [6.521193, 0.188872, 5.72249], [1.012113, 1.154788, 5.514733], [8.091244, 2.125197, 5.757184], [2.200938, -0.120478, 14.933807], [7.345738, 4.872792, 14.933807], [4.805882, -0.109802, 14.715638], [4.795207, 2.495143, 14.933807], [4.877273, 4.960303, 14.94124], [3.564805, 1.137043, 16.657042], [6.04696, -1.356648, 16.657042], [3.524817, 6.193934, 16.671087], [6.070472, 3.683967, 16.737447], [6.088217, 6.236659, 16.657042], [4.79593, 2.399774, -0.014021], [4.806441, 4.961636, -0.009257], [2.296306, -0.119755, -0.014021], [7.345015, 4.96816, -0.014021], [4.805882, -0.109802, -0.005774], [6.070472, 3.683967, 1.729221], [6.108984, 6.222708, 1.807203], [3.550854, 1.116276, 1.807203], [6.060911, -1.33588, 1.807203], [3.539665, 6.205464, 1.774735], [7.411285, 4.868941, 3.558568], [4.805882, -0.109802, 3.772902], [9.867262, 5.092935, 3.559514], [4.95026, 4.945537, 3.559514], [2.197087, -0.186025, 3.558568], [3.086727, -0.415877, 12.786528], [7.641137, 5.758581, 12.786528], [4.499807, 1.609353, 12.786528], [3.995249, 5.255936, 12.789305], [6.070472, 3.683967, 13.00945], [4.805882, -0.109802, 10.986023], [6.860429, -1.622721, 11.064934], [3.788319, 6.995, 11.058556], [5.822144, 5.42319, 11.064934], [2.751335, 1.403117, 11.064934], [4.05765, 5.207176, 9.254487], [6.070472, 3.683967, 9.266221], [3.022442, -0.378914, 9.274328], [7.604174, 5.694296, 9.274328], [4.536771, 1.673638, 9.274328], [5.841303, 5.436828, 7.4828], [7.80844, 3.940138, 7.467463], [4.805882, -0.109802, 7.535064], [6.846791, -1.603562, 7.4828], [3.797464, 7.004359, 7.467463], [7.633737, 5.762426, 5.72249], [4.507208, 1.605508, 5.72249], [4.049701, 5.242737, 5.757184], [6.070472, 3.683967, 5.514733], [3.090572, -0.408477, 5.72249]]}}, {"cell": "Σ5(100) twist boundary with one Nb", "site": "in place of one Cu, 0.1 Å from site 3, with like sites only 2.49 Å apart, 12 neighbours at 2.56–2.67 Å and the next at 3.47", "energy_from_the_grain_eV": -0.256, "dft_version": "0.2.0", "k_mesh": [4, 4, 2], "energy_eV": -661047.9776918718, "stress_GPa": [[0.9513, -0.0311, 0.2938], [-0.0311, 0.9328, -0.0365], [0.2938, -0.0365, -0.6669]], "total_site_moment_bohr_magnetons": 0.0, "start_made_by": "relaxation in the learned potential PET-OMat", "start_angstrom": {"symbols": ["Cu", "Cu", "Cu", "Cu", "Cu", "Cu", "Cu", "Cu", "Cu", "Cu", "Cu", "Cu", "Cu", "Cu", "Cu", "Cu", "Cu", "Cu", "Cu", "Cu", "Cu", "Cu", "Cu", "Cu", "Cu", "Cu", "Cu", "Cu", "Cu", "Cu", "Cu", "Cu", "Cu", "Cu", "Cu", "Cu", "Cu", "Cu", "Cu", "Cu", "Cu", "Cu", "Cu", "Cu", "Cu", "Cu", "Cu", "Cu", "Cu", "Cu", "Cu", "Cu", "Cu", "Cu", "Cu", "Nb", "Cu", "Cu", "Cu", "Cu", "Cu", "Cu", "Cu", "Cu", "Cu", "Cu", "Cu", "Cu", "Cu", "Cu", "Cu", "Cu", "Cu", "Cu", "Cu", "Cu", "Cu", "Cu", "Cu", "Cu", "Cu", "Cu", "Cu", "Cu", "Cu", "Cu", "Cu", "Cu", "Cu", "Cu", "Cu", "Cu", "Cu", "Cu", "Cu", "Cu", "Cu", "Cu", "Cu", "Cu"], "cell": [[7.587539, -2.52918, 0.0], [2.52918, 7.587539, 0.0], [0.0, 0.0, 18.470154]], "positions": [[7.212855, 2.402617, 14.91076], [2.127544, 2.423194, 14.889706], [2.254222, 4.998686, 14.717817], [9.696953, 5.060824, 14.909166], [7.303642, -0.090668, 14.954913], [8.535646, 3.677414, 16.672871], [3.454633, 3.761902, 16.681027], [6.046775, 1.14294, 16.690743], [0.86349, 1.172202, 16.742865], [8.57537, 1.191801, 16.687389], [9.752543, 4.952634, 0.032479], [7.25137, -0.092297, 0.046122], [7.285797, 2.411118, 0.037092], [2.192961, 2.450944, 0.05101], [2.20468, 4.97447, 0.030566], [0.932466, 1.150505, 1.773859], [8.541194, 1.19649, 1.853435], [8.546594, 3.668848, 1.854276], [3.447859, 3.710452, 1.835507], [5.985838, 1.139127, 1.849671], [2.206747, 2.358991, 3.552541], [2.241167, 4.953919, 3.797427], [4.705074, 2.499715, 3.578035], [7.343474, -0.110398, 3.552531], [7.187868, 2.396828, 3.606266], [8.225538, 2.096492, 12.793354], [2.702683, 3.22299, 12.774448], [9.677184, 4.118567, 12.757447], [6.606717, 0.185679, 12.744562], [1.038825, 1.171903, 12.965929], [2.356204, 4.933891, 10.969296], [4.414521, 3.429532, 11.02625], [6.410492, 1.936155, 11.032089], [8.438914, 0.367453, 11.042521], [7.904285, 3.921218, 11.048622], [6.66946, 0.141547, 9.244726], [1.093644, 1.152397, 9.242451], [8.160394, 2.154281, 9.241728], [2.614199, 3.155075, 9.241183], [9.686068, 4.1925, 9.241827], [8.428939, 0.364793, 7.440516], [2.82965, 1.401003, 7.437565], [2.349186, 4.932782, 7.517733], [4.398612, 3.429126, 7.453449], [6.396881, 1.938028, 7.455772], [2.673508, 3.217759, 5.691923], [9.64629, 4.127537, 5.744203], [6.591753, 0.197762, 5.73208], [1.047288, 1.160971, 5.501214], [8.207658, 2.110368, 5.714818], [2.054124, -0.155582, 14.849415], [7.224962, 4.877811, 14.947303], [4.788194, -0.120808, 14.678661], [4.715928, 2.557686, 14.858603], [4.796283, 4.96946, 14.952871], [3.47283, 1.130928, 16.628135], [5.914443, -1.344169, 16.692083], [3.434262, 6.254167, 16.684347], [5.986267, 3.631405, 16.749705], [5.973854, 6.158858, 16.704372], [4.738319, 2.425299, 0.062186], [4.717519, 4.953543, 0.044891], [2.175415, -0.13719, 0.058822], [7.259214, 4.935802, 0.033684], [4.74462, -0.130243, 0.060215], [6.014568, 3.681657, 1.789304], [6.012893, 6.232376, 1.841699], [3.485531, 1.137804, 1.832326], [5.981478, -1.369459, 1.849382], [3.437197, 6.19588, 1.859403], [7.269854, 4.887248, 3.571526], [4.772961, -0.099772, 3.783126], [9.77781, 5.025259, 3.593796], [4.813855, 4.951566, 3.55385], [2.143923, -0.126646, 3.58608], [3.165185, -0.416965, 12.777727], [7.756457, 5.726545, 12.801858], [4.610223, 1.593422, 12.738804], [4.08844, 5.247887, 12.749433], [6.136002, 3.694538, 12.967758], [4.885206, -0.131229, 10.97247], [6.933317, -1.637443, 11.028358], [3.880099, 6.995534, 11.034264], [5.91611, 5.426836, 11.043722], [2.837527, 1.399474, 11.043239], [4.142522, 5.202532, 9.244718], [6.154608, 3.682632, 9.242922], [3.103241, -0.371806, 9.241852], [7.672629, 5.682641, 9.240772], [4.626258, 1.663605, 9.243719], [5.899049, 5.426381, 7.440174], [7.886411, 3.929316, 7.439697], [4.877785, -0.122445, 7.516561], [6.929172, -1.628599, 7.453424], [3.87063, 6.997557, 7.454656], [7.732135, 5.75381, 5.700001], [4.589865, 1.598263, 5.735299], [4.05896, 5.255633, 5.733529], [6.099815, 3.693226, 5.506852], [3.148231, -0.416721, 5.706534]]}, "relaxed_by_dft_angstrom": {"symbols": ["Cu", "Cu", "Cu", "Cu", "Cu", "Cu", "Cu", "Cu", "Cu", "Cu", "Cu", "Cu", "Cu", "Cu", "Cu", "Cu", "Cu", "Cu", "Cu", "Cu", "Cu", "Cu", "Cu", "Cu", "Cu", "Cu", "Cu", "Cu", "Cu", "Cu", "Cu", "Cu", "Cu", "Cu", "Cu", "Cu", "Cu", "Cu", "Cu", "Cu", "Cu", "Cu", "Cu", "Cu", "Cu", "Cu", "Cu", "Cu", "Cu", "Cu", "Cu", "Cu", "Cu", "Cu", "Cu", "Nb", "Cu", "Cu", "Cu", "Cu", "Cu", "Cu", "Cu", "Cu", "Cu", "Cu", "Cu", "Cu", "Cu", "Cu", "Cu", "Cu", "Cu", "Cu", "Cu", "Cu", "Cu", "Cu", "Cu", "Cu", "Cu", "Cu", "Cu", "Cu", "Cu", "Cu", "Cu", "Cu", "Cu", "Cu", "Cu", "Cu", "Cu", "Cu", "Cu", "Cu", "Cu", "Cu", "Cu", "Cu"], "cell": [[7.587539, -2.52918, 0.0], [2.52918, 7.587539, 0.0], [0.0, 0.0, 18.470154]], "positions": [[7.212654, 2.405461, 14.9092], [2.127165, 2.425131, 14.897698], [2.246213, 4.997268, 14.722249], [9.703654, 5.057997, 14.911749], [7.306625, -0.090404, 14.951355], [8.532771, 3.678673, 16.674481], [3.456511, 3.76173, 16.682454], [6.052205, 1.142553, 16.690562], [0.861989, 1.172069, 16.745892], [8.575022, 1.195093, 16.690125], [9.75445, 4.952267, 0.030606], [7.253823, -0.089112, 0.046843], [7.285124, 2.412219, 0.037276], [2.19392, 2.451907, 0.052587], [2.205212, 4.973057, 0.031158], [0.935577, 1.150933, 1.769922], [8.541363, 1.197204, 1.854247], [8.545106, 3.671251, 1.849133], [3.451341, 3.709862, 1.83441], [5.987743, 1.142619, 1.849786], [2.210625, 2.361141, 3.553016], [2.237261, 4.951399, 3.795517], [4.708817, 2.500045, 3.581568], [7.34479, -0.10793, 3.55194], [7.191878, 2.40275, 3.602951], [8.225585, 2.096417, 12.789726], [2.708813, 3.221276, 12.781297], [9.671688, 4.123222, 12.758174], [6.605674, 0.184011, 12.743834], [1.045866, 1.172544, 12.972737], [2.354479, 4.932158, 10.967168], [4.412391, 3.43359, 11.024064], [6.405962, 1.935508, 11.031629], [8.440347, 0.365877, 11.043854], [7.903276, 3.91977, 11.04502], [6.670058, 0.142586, 9.244076], [1.092931, 1.153276, 9.24084], [8.156983, 2.150841, 9.244642], [2.613259, 3.154153, 9.239333], [9.683971, 4.193837, 9.245111], [8.42768, 0.364083, 7.438654], [2.82863, 1.39937, 7.437609], [2.344419, 4.933858, 7.520936], [4.396441, 3.431244, 7.453832], [6.393482, 1.9381, 7.45715], [2.668712, 3.216638, 5.69441], [9.642782, 4.127975, 5.740241], [6.589216, 0.196892, 5.731049], [1.046602, 1.159518, 5.496283], [8.201936, 2.108941, 5.714921], [2.059157, -0.16251, 14.850496], [7.228906, 4.879215, 14.943139], [4.790929, -0.12415, 14.674332], [4.718604, 2.550237, 14.860257], [4.794781, 4.961267, 14.945994], [3.474104, 1.122849, 16.637441], [5.914514, -1.344483, 16.692252], [3.433288, 6.25149, 16.685221], [5.989447, 3.631024, 16.750668], [5.973683, 6.1487, 16.70244], [4.74144, 2.426904, 0.063854], [4.717922, 4.953311, 0.045994], [2.177301, -0.145286, 0.063177], [7.261606, 4.938951, 0.033347], [4.750928, -0.132446, 0.063959], [6.01611, 3.685621, 1.790737], [6.017471, 6.230035, 1.840708], [3.487721, 1.139137, 1.835182], [5.989734, -1.369456, 1.849737], [3.436396, 6.193009, 1.862219], [7.276376, 4.892186, 3.572487], [4.772588, -0.099798, 3.782251], [9.785651, 5.023124, 3.590189], [4.815885, 4.954787, 3.556335], [2.151905, -0.122514, 3.581006], [3.161113, -0.409784, 12.774382], [7.750479, 5.729149, 12.794794], [4.609009, 1.591346, 12.737281], [4.080306, 5.25885, 12.748519], [6.128806, 3.692893, 12.964274], [4.88492, -0.131354, 10.965955], [6.934235, -1.634055, 11.028093], [3.876568, 6.998832, 11.031371], [5.912738, 5.430176, 11.042594], [2.839427, 1.400749, 11.038863], [4.140753, 5.205383, 9.243217], [6.154064, 3.683836, 9.243141], [3.10032, -0.372659, 9.241069], [7.673245, 5.679337, 9.240165], [4.623843, 1.665812, 9.24209], [5.897779, 5.427173, 7.44137], [7.888608, 3.925829, 7.441454], [4.875862, -0.12357, 7.519895], [6.92818, -1.628502, 7.45417], [3.866651, 6.997511, 7.453406], [7.728433, 5.752508, 5.705682], [4.587224, 1.59778, 5.737552], [4.053839, 5.254046, 5.734406], [6.102245, 3.693893, 5.511018], [3.143717, -0.417681, 5.706411]]}}, {"cell": "Σ5(100) twist boundary with one Nb", "site": "in place of one Cu, 0.0 Å from site 4, 12 neighbours at 2.60–2.63 Å and the next at 3.52", "energy_from_the_grain_eV": -0.147, "dft_version": "0.2.0", "k_mesh": [4, 4, 2], "energy_eV": -661047.8575323485, "stress_GPa": [[0.9795, 0.0, 0.0], [0.0, 0.9795, -0.0], [0.0, -0.0, -0.9001]], "total_site_moment_bohr_magnetons": 0.0, "start_made_by": "relaxation in the learned potential PET-OMat", "start_angstrom": {"symbols": ["Cu", "Cu", "Cu", "Cu", "Cu", "Cu", "Cu", "Cu", "Cu", "Cu", "Cu", "Cu", "Cu", "Cu", "Cu", "Cu", "Cu", "Cu", "Cu", "Cu", "Cu", "Cu", "Cu", "Cu", "Cu", "Cu", "Cu", "Cu", "Cu", "Cu", "Cu", "Cu", "Cu", "Cu", "Cu", "Cu", "Cu", "Cu", "Cu", "Cu", "Cu", "Cu", "Cu", "Cu", "Cu", "Cu", "Cu", "Cu", "Cu", "Cu", "Cu", "Cu", "Cu", "Cu", "Cu", "Cu", "Cu", "Cu", "Cu", "Cu", "Cu", "Cu", "Cu", "Cu", "Cu", "Cu", "Cu", "Cu", "Cu", "Cu", "Cu", "Cu", "Cu", "Cu", "Cu", "Cu", "Cu", "Cu", "Cu", "Cu", "Cu", "Cu", "Cu", "Cu", "Cu", "Cu", "Cu", "Cu", "Cu", "Cu", "Cu", "Cu", "Nb", "Cu", "Cu", "Cu", "Cu", "Cu", "Cu", "Cu"], "cell": [[7.587539, -2.52918, 0.0], [2.52918, 7.587539, 0.0], [0.0, 0.0, 18.470154]], "positions": [[7.256927, 2.411436, 14.959613], [2.284644, 2.341242, 14.959613], [2.276703, 4.948557, 14.73779], [9.856301, 5.026692, 14.959613], [7.407163, -0.093737, 14.953705], [8.620013, 3.665725, 16.679377], [3.520932, 3.70221, 16.679377], [6.049896, 1.134534, 16.680326], [1.012113, 1.154788, 16.753367], [8.617895, 1.175148, 16.679377], [9.848068, 4.937999, 0.004746], [7.326839, -0.09914, 0.003285], [7.34562, 2.403203, 0.004746], [2.292877, 2.429935, 0.004746], [2.276703, 4.948557, 0.003667], [1.012113, 1.154788, 1.716604], [8.629984, 1.170427, 1.802378], [8.615291, 3.653635, 1.802378], [3.525654, 3.714299, 1.802378], [6.065087, 1.125663, 1.80075], [2.324751, 2.369832, 3.545081], [2.276703, 4.948557, 3.774799], [4.839169, 2.513708, 3.494984], [7.429393, -0.143088, 3.494984], [7.285516, 2.371329, 3.545081], [8.14922, 2.1042, 12.820672], [2.59188, 3.233535, 12.820672], [9.549065, 4.134399, 12.820672], [6.519822, 0.201492, 12.803735], [1.012113, 1.154788, 13.036323], [2.276703, 4.948557, 11.010433], [4.31907, 3.445047, 11.09839], [6.321583, 1.953512, 11.088556], [8.360731, 0.37701, 11.09839], [7.821875, 3.922888, 11.09839], [6.618754, 0.166579, 9.306885], [1.012113, 1.154788, 9.278403], [8.077991, 2.195774, 9.275296], [2.500306, 3.162306, 9.275296], [9.640639, 4.205628, 9.275296], [8.273214, 0.436505, 7.45804], [2.658409, 1.407639, 7.434399], [2.276703, 4.948557, 7.551281], [4.259575, 3.35753, 7.45804], [6.323323, 2.037671, 7.434399], [2.44228, 3.236655, 5.730405], [9.698665, 4.13128, 5.730405], [6.556467, 0.362436, 5.606534], [1.012113, 1.154788, 5.452122], [8.152339, 2.2538, 5.730405], [2.204602, -0.125867, 14.953705], [7.351128, 4.876457, 14.953705], [4.805882, -0.109802, 14.72971], [4.789817, 2.491478, 14.953705], [4.884018, 4.956498, 14.959613], [3.561546, 1.134212, 16.680326], [6.050219, -1.353816, 16.680326], [3.52305, 6.192787, 16.679377], [6.070472, 3.683967, 16.753367], [6.091049, 6.2334, 16.680326], [4.795221, 2.411154, 0.003285], [4.795325, 4.964731, 0.004746], [2.284926, -0.120464, 0.003285], [7.345724, 4.956781, 0.003285], [4.805882, -0.109802, 0.009701], [6.070472, 3.683967, 1.716604], [6.075858, 6.242271, 1.80075], [3.570417, 1.149403, 1.80075], [6.041348, -1.369007, 1.80075], [3.510961, 6.197508, 1.802378], [7.301776, 4.854227, 3.494984], [4.805882, -0.109802, 3.749871], [9.816194, 4.998103, 3.545081], [4.855429, 4.996605, 3.545081], [2.182372, -0.076516, 3.494984], [3.091943, -0.421097, 12.803735], [7.646357, 5.763798, 12.803735], [4.494588, 1.604137, 12.803735], [3.991725, 5.263734, 12.820672], [6.070472, 3.683967, 13.036323], [4.805882, -0.109802, 10.995158], [6.869196, -1.625502, 11.088556], [3.780214, 6.990925, 11.09839], [5.819362, 5.414423, 11.088556], [2.742569, 1.405898, 11.088556], [4.062954, 5.17216, 9.275296], [6.070472, 3.683967, 9.278403], [2.993011, -0.386184, 9.306885], [7.611444, 5.664865, 9.306885], [4.529501, 1.703069, 9.306885], [5.817621, 5.330264, 7.434399], [7.88137, 4.010405, 7.45804], [4.805882, -0.109802, 7.463249], [6.953355, -1.627243, 7.434399], [3.867731, 6.93143, 7.45804], [7.8073, 5.727152, 5.606534], [4.333645, 1.640783, 5.606534], [3.988606, 5.114134, 5.730405], [6.070472, 3.683967, 5.452122], [3.055298, -0.58204, 5.606534]]}, "relaxed_by_dft_angstrom": {"symbols": ["Cu", "Cu", "Cu", "Cu", "Cu", "Cu", "Cu", "Cu", "Cu", "Cu", "Cu", "Cu", "Cu", "Cu", "Cu", "Cu", "Cu", "Cu", "Cu", "Cu", "Cu", "Cu", "Cu", "Cu", "Cu", "Cu", "Cu", "Cu", "Cu", "Cu", "Cu", "Cu", "Cu", "Cu", "Cu", "Cu", "Cu", "Cu", "Cu", "Cu", "Cu", "Cu", "Cu", "Cu", "Cu", "Cu", "Cu", "Cu", "Cu", "Cu", "Cu", "Cu", "Cu", "Cu", "Cu", "Cu", "Cu", "Cu", "Cu", "Cu", "Cu", "Cu", "Cu", "Cu", "Cu", "Cu", "Cu", "Cu", "Cu", "Cu", "Cu", "Cu", "Cu", "Cu", "Cu", "Cu", "Cu", "Cu", "Cu", "Cu", "Cu", "Cu", "Cu", "Cu", "Cu", "Cu", "Cu", "Cu", "Cu", "Cu", "Cu", "Cu", "Nb", "Cu", "Cu", "Cu", "Cu", "Cu", "Cu", "Cu"], "cell": [[7.587539, -2.52918, 0.0], [2.52918, 7.587539, 0.0], [0.0, 0.0, 18.470154]], "positions": [[7.260749, 2.411492, 14.957829], [2.284588, 2.345064, 14.957829], [2.276703, 4.948557, 14.728296], [9.856357, 5.022871, 14.957829], [7.407591, -0.096146, 14.956514], [8.620679, 3.664498, 16.678722], [3.520265, 3.703437, 16.678722], [6.050402, 1.136969, 16.680994], [1.012113, 1.154788, 16.754971], [8.619121, 1.175815, 16.678722], [9.848688, 4.936896, 0.002025], [7.32694, -0.096015, 0.002927], [7.346723, 2.403823, 0.002025], [2.292257, 2.431038, 0.002025], [2.276703, 4.948557, 0.008369], [1.012113, 1.154788, 1.712302], [8.62917, 1.171065, 1.800669], [8.61593, 3.65445, 1.800669], [3.525015, 3.713485, 1.800669], [6.063483, 1.128849, 1.796887], [2.323512, 2.368832, 3.545296], [2.276703, 4.948557, 3.777946], [4.83703, 2.513824, 3.492064], [7.429508, -0.14095, 3.492064], [7.284517, 2.372569, 3.545296], [8.148112, 2.103081, 12.817444], [2.592999, 3.232428, 12.817444], [9.547945, 4.135507, 12.817444], [6.520067, 0.202226, 12.808175], [1.012113, 1.154788, 13.031625], [2.276703, 4.948557, 11.006146], [4.320232, 3.448272, 11.098851], [6.317849, 1.948943, 11.087974], [8.363956, 0.375848, 11.098851], [7.820713, 3.919663, 11.098851], [6.622591, 0.165782, 9.307797], [1.012113, 1.154788, 9.279261], [8.077037, 2.191901, 9.275794], [2.504179, 3.161352, 9.275794], [9.636766, 4.206582, 9.275794], [8.280069, 0.434944, 7.45978], [2.660411, 1.411745, 7.43725], [2.276703, 4.948557, 7.551674], [4.261136, 3.364385, 7.45978], [6.327429, 2.035669, 7.43725], [2.457049, 3.237088, 5.72767], [9.683896, 4.130846, 5.72767], [6.568789, 0.337931, 5.611674], [1.012113, 1.154788, 5.456972], [8.152773, 2.239031, 5.72767], [2.204174, -0.123458, 14.956514], [7.348719, 4.876028, 14.956514], [4.805882, -0.109802, 14.738192], [4.792226, 2.491906, 14.956514], [4.880196, 4.956442, 14.957829], [3.559111, 1.134718, 16.680994], [6.052654, -1.354322, 16.680994], [3.521824, 6.19212, 16.678722], [6.070472, 3.683967, 16.754971], [6.090542, 6.230965, 16.680994], [4.792096, 2.411256, 0.002927], [4.794222, 4.964111, 0.002025], [2.284825, -0.123589, 0.002927], [7.348849, 4.956679, 0.002927], [4.805882, -0.109802, 0.006133], [6.070472, 3.683967, 1.712302], [6.077462, 6.239086, 1.796887], [3.567231, 1.147798, 1.796887], [6.044533, -1.367402, 1.796887], [3.511775, 6.196869, 1.800669], [7.303915, 4.854111, 3.492064], [4.805882, -0.109802, 3.751821], [9.817433, 4.999103, 3.545296], [4.856428, 4.995366, 3.545296], [2.182257, -0.078654, 3.492064], [3.091698, -0.42183, 12.808175], [7.647091, 5.763552, 12.808175], [4.493854, 1.604383, 12.808175], [3.992833, 5.264854, 12.817444], [6.070472, 3.683967, 13.031625], [4.805882, -0.109802, 10.99706], [6.864628, -1.621768, 11.087974], [3.776988, 6.992086, 11.098851], [5.823096, 5.418991, 11.087974], [2.747137, 1.402164, 11.087974], [4.063908, 5.176034, 9.275794], [6.070472, 3.683967, 9.279261], [2.989174, -0.385387, 9.307797], [7.610647, 5.661028, 9.307797], [4.530298, 1.706906, 9.307797], [5.813515, 5.332266, 7.43725], [7.879809, 4.00355, 7.45978], [4.805882, -0.109802, 7.466684], [6.951354, -1.631349, 7.43725], [3.860876, 6.932991, 7.45978], [7.782796, 5.71483, 5.611674], [4.358149, 1.653105, 5.611674], [3.988172, 5.128904, 5.72767], [6.070472, 3.683967, 5.456972], [3.042976, -0.557536, 5.611674]]}}], "run_times": ["r²SCAN equation of state in the DFT code (1 atoms): 16 s on 16 vCPUs (Intel Xeon).", "vibrations with the learned potential PET-OMat (108 atoms): 66 s on 16 vCPUs (Intel Xeon).", "search for sites, and vibrations, with the learned potential PET-OMat, 4 runs (88 to 108 atoms): 98 to 316 s each on 16 vCPUs (AMD EPYC).", "r²SCAN relaxation, 7 runs (88 to 108 atoms): 35 to 1,673 s each on 16 vCPUs (AMD EPYC, Intel Xeon).", "search for the boundary's structure with the learned potential PET-OMat, 3 runs (88 to 100 atoms): 44 to 54 s each on 16 vCPUs (Intel Xeon).", "r²SCAN relaxation, 7 runs (88 to 100 atoms): 795 to 1,696 s each on 60 vCPUs (AMD EPYC)."]}